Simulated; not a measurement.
{"material": "Ti in Co at 650 K", "family": "solutes at the grain boundaries of liners, plugs and other chip metals", "design": {"metal": "Co", "solute": "Ti", "kelvin": 650}, "subject": "A solute's segregation to high-angle grain boundaries of a metal", "method": "The DFT code: r²SCAN with PAW at 420 eV and Gaussian smearing of 0.2 eV, extrapolated to none, with spin where the host is Co, and a starting spin on solutes that may keep one. One solute lies in a crystal of 96 to 128 atoms, or at one of three high-angle boundaries in a periodic bicrystal of 80 to 112. The learned potential PET-OMat (or PET-MAD, for Ti, and for O and F in Co, Mo and W) picks up to four sites at each, and DFT relaxes them. The boundaries' widths, the harmonic vibrations and the thermal expansion come from such a potential. White and Coghlan's isotherm combines the sites. Each energy is corrected, from DFT's stress, for the strain that the cell would release if the grain could swell or the boundary widen. The boundary's stiffness is the potential's.", "check_against_measurements": {"summary": "No usable free energy of one solute was found measured in any of these metals, so the checks are on others. On fourteen pairs in Cu, Ni, Al, Pt and Nb, the change between two solutes was 0.28 eV off, against 0.46 for predicting no change, and on ten in Fe it was 0.55 against 0.35, mostly since P and S were 1.1 and 0.7 eV too strong, with nearly every large change in the right direction. The measured values were about 0.6 of ours, so the error grows with the strength. Four pairs in hcp metals were checked, which is too few for a verdict. Ca and Y in Mg (−0.37 and −0.25 eV) were near the −0.32 and −0.27 that we derived from single boundaries' profiles (Mouhib 2024, whose own value from the peak is about −0.16, and Robson 2016). Co and Cr in Zr were too strong by 1.2 and 0.5 eV, against tracer diffusion's −0.07 and 0 (Corvalán Moya 2007), and the cause is unchecked. In an as-grown Ru film, which needn't be at equilibrium, one impurity that segregates in our calculation wasn't enriched at the boundaries (Wang and co-workers). Nothing checks the deepest site or the added volume, and the clean boundaries' energies, which the reports print, failed a check against hot metals, by threefold in W and Mo.", "properties": {"free energy of segregation to the boundaries": {"bar": "unchecked", "least_change_taken_as_resolved": "0.7 eV"}}, "failed": {"a clean boundary's energy": "an error in a change of 0.60 in the logarithm, against a bar of 0.30 and 0.50 for predicting no change"}}, "limits": "Three ordered boundaries stand for a polycrystal's. The sites fill independently, so solutes neither attract nor repel one another, beyond their own images 5 to 10 Å away. Whether the solute would dissolve or precipitate isn't tested. A site is set aside if the boundary rebuilds around it and stays so without the solute. In the small cell one grain can slide about 1 Å towards a solute. Such sites are kept, and their number is rough. A solute with no preference comes out near −0.05 eV, since the sites that are counted can make several monolayers. The boundaries in Ti, hcp Co and Au include twins or other boundaries of low energy, since some that are more general rebuild in the potential. r²SCAN in the DFT code gives hcp Co a fault of −75 mJ/m², against a measured 27 (Korner 1983), and magnetises Pd, which is held nonmagnetic here. The causes are unchecked. A solute with spin starts from one state in each cell, and no lower one is sought. In test cells of non-magnetic metals, of which only Cu's had a grain boundary, other starts lowered none by more than 0.13 eV, except Co in Au (0.7 eV). At the twist boundaries of Ti and hcp Co, the k-mesh lacks some of the cell's symmetry along its long axis, which the DFT code may warn of. The effect wasn't measured.", "values": [{"property": "volume that one dissolved atom adds", "value": 4.325, "unit": "Å³"}, {"property": "free energy of segregation to the boundaries", "value": -0.477, "unit": "eV"}, {"property": "segregation energy at the deepest site that was calculated", "value": -0.9, "unit": "eV"}], "free_energy_of_segregation_eV_by_kelvin": {"400": -0.495, "500": -0.487, "600": -0.481, "700": -0.474, "800": -0.469, "900": -0.463}, "report": "Co is fcc here, with a = 3.514 Å and a bulk modulus of 210 GPa, and is ferromagnetic, with 1.95 µB an atom.\nIn the grain, Ti (in place of one Co, 12 neighbours at 2.54 Å and the next at 3.50, -0.6 µB) changes the volume by +4.32 Å³, or +40% of one Co atom's. The learned potential PET-OMat relaxed that cell, and r²SCAN relaxed it further.\nThe energy to move one Ti from the grain to each site, without vibrations, so that a negative one attracts it. The learned potential PET-OMat picked and first relaxed these sites, and r²SCAN in the DFT code relaxed them further wherever its forces asked for that. A site's number names a place in that clean boundary, and is the same for every solute in this metal. Its count can take in other sites that are nearly alike.\n  Σ5(210) tilt, clean 1.48 J/m² at 0 K:\n    -0.54 eV, counted as 14.5 sites/nm² (in place of one Co, 0.4 Å from site 2, 15 neighbours at 2.45–3.17 Å and the next at 3.42, -0.7 µB)\n    -0.46 eV, counted as 7.2 sites/nm² (in place of one Co, 0.0 Å from site 3, 12 neighbours at 2.62–2.69 Å and the next at 3.41, -0.9 µB)\n    +0.05 eV, counted as 29.0 sites/nm² (in place of one Co, 0.1 Å from site 4, 12 neighbours at 2.45–2.61 Å and the next at 3.30, -0.7 µB)\n  Σ5(310) tilt, clean 1.42 J/m² at 0 K:\n    -0.90 eV, counted as 5.1 sites/nm² (in place of one Co, 0.0 Å from site 2, 14 neighbours at 2.55–2.80 Å and the next at 3.47, -0.8 µB)\n  Σ5(100) twist, clean 1.22 J/m² at 0 K:\n    -0.45 eV, counted as 6.5 sites/nm² (in place of one Co, with the grains slid, 12 neighbours at 2.60–2.67 Å and the next at 3.37, -0.8 µB)\n    +0.03 eV, counted as 19.4 sites/nm² (in place of one Co, 0.1 Å from site 6, with like sites only 2.45 Å apart, 12 neighbours at 2.43–2.61 Å and the next at 3.43, -0.7 µB)\nTo the three boundaries together, at 650 K and a quarter of a monolayer, the free energy of segregation is -0.48 eV. It would be -0.48 without the vibrations and thermal expansion, which are the learned potential's, on the structures that it relaxed.", "cells": [{"cell": "clean grain", "dft_version": "0.2.0", "k_mesh": [6, 6, 6], "energy_eV": -554207.6411889852, "stress_GPa": [[0.1289, 0.0, -0.0], [0.0, 0.1289, 0.0], [-0.0, 0.0, 0.1289]], "total_site_moment_bohr_magnetons": 210.28, "start_made_by": "the ideal lattice", "start_angstrom": {"symbols": ["Co", "Co", "Co", "Co", "Co", "Co", "Co", "Co", "Co", "Co", "Co", "Co", "Co", "Co", "Co", "Co", "Co", "Co", "Co", "Co", "Co", "Co", "Co", "Co", "Co", "Co", "Co", "Co", "Co", "Co", "Co", "Co", "Co", "Co", "Co", "Co", "Co", "Co", "Co", "Co", "Co", "Co", "Co", "Co", "Co", "Co", "Co", "Co", "Co", "Co", "Co", "Co", "Co", "Co", "Co", "Co", "Co", "Co", "Co", "Co", "Co", "Co", "Co", "Co", "Co", "Co", "Co", "Co", "Co", "Co", "Co", "Co", "Co", "Co", "Co", "Co", "Co", "Co", "Co", "Co", "Co", "Co", "Co", "Co", "Co", "Co", "Co", "Co", "Co", "Co", "Co", "Co", "Co", "Co", "Co", "Co", "Co", "Co", "Co", "Co", "Co", "Co", "Co", "Co", "Co", "Co", "Co", "Co"], "cell": [[10.5414, 0.0, 0.0], [0.0, 10.5414, 0.0], [0.0, 0.0, 10.5414]], "positions": [[0.0, 0.0, 0.0], [0.0, 1.7569, 1.7569], [1.7569, 0.0, 1.7569], [1.7569, 1.7569, 0.0], [0.0, 0.0, 3.5138], [0.0, 1.7569, 5.2707], [1.7569, 0.0, 5.2707], [1.7569, 1.7569, 3.5138], [0.0, 0.0, 7.0276], [0.0, 1.7569, 8.7845], [1.7569, 0.0, 8.7845], [1.7569, 1.7569, 7.0276], [0.0, 3.5138, 0.0], [0.0, 5.2707, 1.7569], [1.7569, 3.5138, 1.7569], [1.7569, 5.2707, 0.0], [0.0, 3.5138, 3.5138], [0.0, 5.2707, 5.2707], [1.7569, 3.5138, 5.2707], [1.7569, 5.2707, 3.5138], [0.0, 3.5138, 7.0276], [0.0, 5.2707, 8.7845], [1.7569, 3.5138, 8.7845], [1.7569, 5.2707, 7.0276], [0.0, 7.0276, 0.0], [0.0, 8.7845, 1.7569], [1.7569, 7.0276, 1.7569], [1.7569, 8.7845, 0.0], [0.0, 7.0276, 3.5138], [0.0, 8.7845, 5.2707], [1.7569, 7.0276, 5.2707], [1.7569, 8.7845, 3.5138], [0.0, 7.0276, 7.0276], [0.0, 8.7845, 8.7845], [1.7569, 7.0276, 8.7845], [1.7569, 8.7845, 7.0276], [3.5138, 0.0, 0.0], [3.5138, 1.7569, 1.7569], [5.2707, 0.0, 1.7569], [5.2707, 1.7569, 0.0], [3.5138, 0.0, 3.5138], [3.5138, 1.7569, 5.2707], [5.2707, 0.0, 5.2707], [5.2707, 1.7569, 3.5138], [3.5138, 0.0, 7.0276], [3.5138, 1.7569, 8.7845], [5.2707, 0.0, 8.7845], [5.2707, 1.7569, 7.0276], [3.5138, 3.5138, 0.0], [3.5138, 5.2707, 1.7569], [5.2707, 3.5138, 1.7569], [5.2707, 5.2707, 0.0], [3.5138, 3.5138, 3.5138], [3.5138, 5.2707, 5.2707], [5.2707, 3.5138, 5.2707], [5.2707, 5.2707, 3.5138], [3.5138, 3.5138, 7.0276], [3.5138, 5.2707, 8.7845], [5.2707, 3.5138, 8.7845], [5.2707, 5.2707, 7.0276], [3.5138, 7.0276, 0.0], [3.5138, 8.7845, 1.7569], [5.2707, 7.0276, 1.7569], [5.2707, 8.7845, 0.0], [3.5138, 7.0276, 3.5138], [3.5138, 8.7845, 5.2707], [5.2707, 7.0276, 5.2707], [5.2707, 8.7845, 3.5138], [3.5138, 7.0276, 7.0276], [3.5138, 8.7845, 8.7845], [5.2707, 7.0276, 8.7845], [5.2707, 8.7845, 7.0276], [7.0276, 0.0, 0.0], [7.0276, 1.7569, 1.7569], [8.7845, 0.0, 1.7569], [8.7845, 1.7569, 0.0], [7.0276, 0.0, 3.5138], [7.0276, 1.7569, 5.2707], [8.7845, 0.0, 5.2707], [8.7845, 1.7569, 3.5138], [7.0276, 0.0, 7.0276], [7.0276, 1.7569, 8.7845], [8.7845, 0.0, 8.7845], [8.7845, 1.7569, 7.0276], [7.0276, 3.5138, 0.0], [7.0276, 5.2707, 1.7569], [8.7845, 3.5138, 1.7569], [8.7845, 5.2707, 0.0], [7.0276, 3.5138, 3.5138], [7.0276, 5.2707, 5.2707], [8.7845, 3.5138, 5.2707], [8.7845, 5.2707, 3.5138], [7.0276, 3.5138, 7.0276], [7.0276, 5.2707, 8.7845], [8.7845, 3.5138, 8.7845], [8.7845, 5.2707, 7.0276], [7.0276, 7.0276, 0.0], [7.0276, 8.7845, 1.7569], [8.7845, 7.0276, 1.7569], [8.7845, 8.7845, 0.0], [7.0276, 7.0276, 3.5138], [7.0276, 8.7845, 5.2707], [8.7845, 7.0276, 5.2707], [8.7845, 8.7845, 3.5138], [7.0276, 7.0276, 7.0276], [7.0276, 8.7845, 8.7845], [8.7845, 7.0276, 8.7845], [8.7845, 8.7845, 7.0276]]}, "relaxed_by_dft_angstrom": {"symbols": ["Co", "Co", "Co", "Co", "Co", "Co", "Co", "Co", "Co", "Co", "Co", "Co", "Co", "Co", "Co", "Co", "Co", "Co", "Co", "Co", "Co", "Co", "Co", "Co", "Co", "Co", "Co", "Co", "Co", "Co", "Co", "Co", "Co", "Co", "Co", "Co", "Co", "Co", "Co", "Co", "Co", "Co", "Co", "Co", "Co", "Co", "Co", "Co", "Co", "Co", "Co", "Co", "Co", "Co", "Co", "Co", "Co", "Co", "Co", "Co", "Co", "Co", "Co", "Co", "Co", "Co", "Co", "Co", "Co", "Co", "Co", "Co", "Co", "Co", "Co", "Co", "Co", "Co", "Co", "Co", "Co", "Co", "Co", "Co", "Co", "Co", "Co", "Co", "Co", "Co", "Co", "Co", "Co", "Co", "Co", "Co", "Co", "Co", "Co", "Co", "Co", "Co", "Co", "Co", "Co", "Co", "Co", "Co"], "cell": [[10.5414, 0.0, 0.0], [0.0, 10.5414, 0.0], [0.0, 0.0, 10.5414]], "positions": [[0.0, 0.0, 0.0], [0.0, 1.7569, 1.7569], [1.7569, 0.0, 1.7569], [1.7569, 1.7569, 0.0], [0.0, 0.0, 3.5138], [0.0, 1.7569, 5.2707], [1.7569, 0.0, 5.2707], [1.7569, 1.7569, 3.5138], [0.0, 0.0, 7.0276], [0.0, 1.7569, 8.7845], [1.7569, 0.0, 8.7845], [1.7569, 1.7569, 7.0276], [0.0, 3.5138, 0.0], [0.0, 5.2707, 1.7569], [1.7569, 3.5138, 1.7569], [1.7569, 5.2707, 0.0], [0.0, 3.5138, 3.5138], [0.0, 5.2707, 5.2707], [1.7569, 3.5138, 5.2707], [1.7569, 5.2707, 3.5138], [0.0, 3.5138, 7.0276], [0.0, 5.2707, 8.7845], [1.7569, 3.5138, 8.7845], [1.7569, 5.2707, 7.0276], [0.0, 7.0276, 0.0], [0.0, 8.7845, 1.7569], [1.7569, 7.0276, 1.7569], [1.7569, 8.7845, 0.0], [0.0, 7.0276, 3.5138], [0.0, 8.7845, 5.2707], [1.7569, 7.0276, 5.2707], [1.7569, 8.7845, 3.5138], [0.0, 7.0276, 7.0276], [0.0, 8.7845, 8.7845], [1.7569, 7.0276, 8.7845], [1.7569, 8.7845, 7.0276], [3.5138, 0.0, 0.0], [3.5138, 1.7569, 1.7569], [5.2707, 0.0, 1.7569], [5.2707, 1.7569, 0.0], [3.5138, 0.0, 3.5138], [3.5138, 1.7569, 5.2707], [5.2707, 0.0, 5.2707], [5.2707, 1.7569, 3.5138], [3.5138, 0.0, 7.0276], [3.5138, 1.7569, 8.7845], [5.2707, 0.0, 8.7845], [5.2707, 1.7569, 7.0276], [3.5138, 3.5138, 0.0], [3.5138, 5.2707, 1.7569], [5.2707, 3.5138, 1.7569], [5.2707, 5.2707, 0.0], [3.5138, 3.5138, 3.5138], [3.5138, 5.2707, 5.2707], [5.2707, 3.5138, 5.2707], [5.2707, 5.2707, 3.5138], [3.5138, 3.5138, 7.0276], [3.5138, 5.2707, 8.7845], [5.2707, 3.5138, 8.7845], [5.2707, 5.2707, 7.0276], [3.5138, 7.0276, 0.0], [3.5138, 8.7845, 1.7569], [5.2707, 7.0276, 1.7569], [5.2707, 8.7845, 0.0], [3.5138, 7.0276, 3.5138], [3.5138, 8.7845, 5.2707], [5.2707, 7.0276, 5.2707], [5.2707, 8.7845, 3.5138], [3.5138, 7.0276, 7.0276], [3.5138, 8.7845, 8.7845], [5.2707, 7.0276, 8.7845], [5.2707, 8.7845, 7.0276], [7.0276, 0.0, 0.0], [7.0276, 1.7569, 1.7569], [8.7845, 0.0, 1.7569], [8.7845, 1.7569, 0.0], [7.0276, 0.0, 3.5138], [7.0276, 1.7569, 5.2707], [8.7845, 0.0, 5.2707], [8.7845, 1.7569, 3.5138], [7.0276, 0.0, 7.0276], [7.0276, 1.7569, 8.7845], [8.7845, 0.0, 8.7845], [8.7845, 1.7569, 7.0276], [7.0276, 3.5138, 0.0], [7.0276, 5.2707, 1.7569], [8.7845, 3.5138, 1.7569], [8.7845, 5.2707, 0.0], [7.0276, 3.5138, 3.5138], [7.0276, 5.2707, 5.2707], [8.7845, 3.5138, 5.2707], [8.7845, 5.2707, 3.5138], [7.0276, 3.5138, 7.0276], [7.0276, 5.2707, 8.7845], [8.7845, 3.5138, 8.7845], [8.7845, 5.2707, 7.0276], [7.0276, 7.0276, 0.0], [7.0276, 8.7845, 1.7569], [8.7845, 7.0276, 1.7569], [8.7845, 8.7845, 0.0], [7.0276, 7.0276, 3.5138], [7.0276, 8.7845, 5.2707], [8.7845, 7.0276, 5.2707], [8.7845, 8.7845, 3.5138], [7.0276, 7.0276, 7.0276], [7.0276, 8.7845, 8.7845], [8.7845, 7.0276, 8.7845], [8.7845, 8.7845, 7.0276]]}}, {"cell": "grain with one Ti", "site": "in place of one Co, 12 neighbours at 2.54 Å and the next at 3.50, -0.6 µB", "energy_from_the_grain_eV": 0.0, "dft_version": "0.2.0", "k_mesh": [6, 6, 6], "energy_eV": -551580.7976334332, "stress_GPa": [[-0.6461, -0.0, -0.0], [-0.0, -0.6461, -0.0], [-0.0, -0.0, -0.6461]], "total_site_moment_bohr_magnetons": 206.65, "start_made_by": "relaxation in the learned potential PET-OMat", "start_angstrom": {"symbols": ["Ti", "Co", "Co", "Co", "Co", "Co", "Co", "Co", "Co", "Co", "Co", "Co", "Co", "Co", "Co", "Co", "Co", "Co", "Co", "Co", "Co", "Co", "Co", "Co", "Co", "Co", "Co", "Co", "Co", "Co", "Co", "Co", "Co", "Co", "Co", "Co", "Co", "Co", "Co", "Co", "Co", "Co", "Co", "Co", "Co", "Co", "Co", "Co", "Co", "Co", "Co", "Co", "Co", "Co", "Co", "Co", "Co", "Co", "Co", "Co", "Co", "Co", "Co", "Co", "Co", "Co", "Co", "Co", "Co", "Co", "Co", "Co", "Co", "Co", "Co", "Co", "Co", "Co", "Co", "Co", "Co", "Co", "Co", "Co", "Co", "Co", "Co", "Co", "Co", "Co", "Co", "Co", "Co", "Co", "Co", "Co", "Co", "Co", "Co", "Co", "Co", "Co", "Co", "Co", "Co", "Co", "Co", "Co"], "cell": [[10.5414, 0.0, 0.0], [0.0, 10.5414, 0.0], [0.0, 0.0, 10.5414]], "positions": [[0.001141, 0.002503, 0.005775], [0.001141, 1.801953, 1.805225], [1.800591, 0.002503, 1.805225], [1.800591, 1.801953, 0.005775], [0.001141, 0.002503, 3.495956], [0.001141, 1.755845, 5.276475], [1.754484, 0.002503, 5.276475], [1.763863, 1.765225, 3.524888], [0.001141, 0.002503, 7.056994], [0.001141, 1.801953, 8.747725], [1.800591, 0.002503, 8.747725], [1.763863, 1.765225, 7.028062], [0.001141, 3.492684, 0.005775], [0.001141, 5.273203, 1.759117], [1.763863, 3.521616, 1.768497], [1.754484, 5.273203, 0.005775], [0.001141, 3.524807, 3.528079], [0.001141, 5.273203, 5.276475], [1.760532, 3.520202, 5.276475], [1.760532, 5.273203, 3.523474], [0.001141, 3.524807, 7.024871], [0.001141, 5.273203, 8.793833], [1.763863, 3.521616, 8.784453], [1.760532, 5.273203, 7.029476], [0.001141, 7.053722, 0.005775], [0.001141, 8.744453, 1.805225], [1.763863, 7.02479, 1.768497], [1.800591, 8.744453, 0.005775], [0.001141, 7.021599, 3.528079], [0.001141, 8.790561, 5.276475], [1.760532, 7.026204, 5.276475], [1.763863, 8.781181, 3.524888], [0.001141, 7.021599, 7.024871], [0.001141, 8.744453, 8.747725], [1.763863, 7.02479, 8.784453], [1.763863, 8.781181, 7.028062], [3.491323, 0.002503, 0.005775], [3.520254, 1.765225, 1.768497], [5.271841, 0.002503, 1.759117], [5.271841, 1.755845, 0.005775], [3.523445, 0.002503, 3.528079], [3.518841, 1.761894, 5.276475], [5.271841, 0.002503, 5.276475], [5.271841, 1.761894, 3.523474], [3.523445, 0.002503, 7.024871], [3.520254, 1.765225, 8.784453], [5.271841, 0.002503, 8.793833], [5.271841, 1.761894, 7.029476], [3.523445, 3.524807, 0.005775], [3.518841, 5.273203, 1.765166], [5.271841, 3.520202, 1.765166], [5.271841, 5.273203, 0.005775], [3.518015, 3.519377, 3.522649], [3.516487, 5.273203, 5.276475], [5.271841, 3.517849, 5.276475], [5.271841, 5.273203, 3.521121], [3.518015, 3.519377, 7.030301], [3.518841, 5.273203, 8.787784], [5.271841, 3.520202, 8.787784], [5.271841, 5.273203, 7.031829], [3.523445, 7.021599, 0.005775], [3.520254, 8.781181, 1.768497], [5.271841, 7.026204, 1.765166], [5.271841, 8.790561, 0.005775], [3.518015, 7.027029, 3.522649], [3.518841, 8.784512, 5.276475], [5.271841, 7.028557, 5.276475], [5.271841, 8.784512, 3.523474], [3.518015, 7.027029, 7.030301], [3.520254, 8.781181, 8.784453], [5.271841, 7.026204, 8.787784], [5.271841, 8.784512, 7.029476], [7.05236, 0.002503, 0.005775], [7.023428, 1.765225, 1.768497], [8.743092, 0.002503, 1.805225], [8.743092, 1.801953, 0.005775], [7.020237, 0.002503, 3.528079], [7.024842, 1.761894, 5.276475], [8.789199, 0.002503, 5.276475], [8.779819, 1.765225, 3.524888], [7.020237, 0.002503, 7.024871], [7.023428, 1.765225, 8.784453], [8.743092, 0.002503, 8.747725], [8.779819, 1.765225, 7.028062], [7.020237, 3.524807, 0.005775], [7.024842, 5.273203, 1.765166], [8.779819, 3.521616, 1.768497], [8.789199, 5.273203, 0.005775], [7.025668, 3.519377, 3.522649], [7.027196, 5.273203, 5.276475], [8.783151, 3.520202, 5.276475], [8.783151, 5.273203, 3.523474], [7.025668, 3.519377, 7.030301], [7.024842, 5.273203, 8.787784], [8.779819, 3.521616, 8.784453], [8.783151, 5.273203, 7.029476], [7.020237, 7.021599, 0.005775], [7.023428, 8.781181, 1.768497], [8.779819, 7.02479, 1.768497], [8.743092, 8.744453, 0.005775], [7.025668, 7.027029, 3.522649], [7.024842, 8.784512, 5.276475], [8.783151, 7.026204, 5.276475], [8.779819, 8.781181, 3.524888], [7.025668, 7.027029, 7.030301], [7.023428, 8.781181, 8.784453], [8.779819, 7.02479, 8.784453], [8.779819, 8.781181, 7.028062]]}, "relaxed_by_dft_angstrom": {"symbols": ["Ti", "Co", "Co", "Co", "Co", "Co", "Co", "Co", "Co", "Co", "Co", "Co", "Co", "Co", "Co", "Co", "Co", "Co", "Co", "Co", "Co", "Co", "Co", "Co", "Co", "Co", "Co", "Co", "Co", "Co", "Co", "Co", "Co", "Co", "Co", "Co", "Co", "Co", "Co", "Co", "Co", "Co", "Co", "Co", "Co", "Co", "Co", "Co", "Co", "Co", "Co", "Co", "Co", "Co", "Co", "Co", "Co", "Co", "Co", "Co", "Co", "Co", "Co", "Co", "Co", "Co", "Co", "Co", "Co", "Co", "Co", "Co", "Co", "Co", "Co", "Co", "Co", "Co", "Co", "Co", "Co", "Co", "Co", "Co", "Co", "Co", "Co", "Co", "Co", "Co", "Co", "Co", "Co", "Co", "Co", "Co", "Co", "Co", "Co", "Co", "Co", "Co", "Co", "Co", "Co", "Co", "Co", "Co"], "cell": [[10.5414, 0.0, 0.0], [0.0, 10.5414, 0.0], [0.0, 0.0, 10.5414]], "positions": [[0.001141, 0.002503, 0.005775], [0.001141, 1.798806, 1.802078], [1.797444, 0.002503, 1.802078], [1.797444, 1.798806, 0.005775], [0.001141, 0.002503, 3.504198], [0.001141, 1.757674, 5.276475], [1.756312, 0.002503, 5.276475], [1.763779, 1.765141, 3.522319], [0.001141, 0.002503, 7.048752], [0.001141, 1.798806, 8.750872], [1.797444, 0.002503, 8.750872], [1.763779, 1.765141, 7.030631], [0.001141, 3.500926, 0.005775], [0.001141, 5.273203, 1.760946], [1.763779, 3.519047, 1.768413], [1.756312, 5.273203, 0.005775], [0.001141, 3.526691, 3.529963], [0.001141, 5.273203, 5.276475], [1.761064, 3.52094, 5.276475], [1.761064, 5.273203, 3.524212], [0.001141, 3.526691, 7.022987], [0.001141, 5.273203, 8.792004], [1.763779, 3.519047, 8.784537], [1.761064, 5.273203, 7.028738], [0.001141, 7.04548, 0.005775], [0.001141, 8.7476, 1.802078], [1.763779, 7.027359, 1.768413], [1.797444, 8.7476, 0.005775], [0.001141, 7.019715, 3.529963], [0.001141, 8.788732, 5.276475], [1.761064, 7.025466, 5.276475], [1.763779, 8.781265, 3.522319], [0.001141, 7.019715, 7.022987], [0.001141, 8.7476, 8.750872], [1.763779, 7.027359, 8.784537], [1.763779, 8.781265, 7.030631], [3.499564, 0.002503, 0.005775], [3.517686, 1.765141, 1.768413], [5.271841, 0.002503, 1.760946], [5.271841, 1.757674, 0.005775], [3.525329, 0.002503, 3.529963], [3.519578, 1.762426, 5.276475], [5.271841, 0.002503, 5.276475], [5.271841, 1.762426, 3.524212], [3.525329, 0.002503, 7.022987], [3.517686, 1.765141, 8.784537], [5.271841, 0.002503, 8.792004], [5.271841, 1.762426, 7.028738], [3.525329, 3.526691, 0.005775], [3.519578, 5.273203, 1.765698], [5.271841, 3.52094, 1.765698], [5.271841, 5.273203, 0.005775], [3.517745, 3.519107, 3.522379], [3.517208, 5.273203, 5.276475], [5.271841, 3.51857, 5.276475], [5.271841, 5.273203, 3.521842], [3.517745, 3.519107, 7.030571], [3.519578, 5.273203, 8.787252], [5.271841, 3.52094, 8.787252], [5.271841, 5.273203, 7.031108], [3.525329, 7.019715, 0.005775], [3.517686, 8.781265, 1.768413], [5.271841, 7.025466, 1.765698], [5.271841, 8.788732, 0.005775], [3.517745, 7.027299, 3.522379], [3.519578, 8.78398, 5.276475], [5.271841, 7.027836, 5.276475], [5.271841, 8.78398, 3.524212], [3.517745, 7.027299, 7.030571], [3.517686, 8.781265, 8.784537], [5.271841, 7.025466, 8.787252], [5.271841, 8.78398, 7.028738], [7.044119, 0.002503, 0.005775], [7.025997, 1.765141, 1.768413], [8.746238, 0.002503, 1.802078], [8.746238, 1.798806, 0.005775], [7.018353, 0.002503, 3.529963], [7.024104, 1.762426, 5.276475], [8.78737, 0.002503, 5.276475], [8.779904, 1.765141, 3.522319], [7.018353, 0.002503, 7.022987], [7.025997, 1.765141, 8.784537], [8.746238, 0.002503, 8.750872], [8.779904, 1.765141, 7.030631], [7.018353, 3.526691, 0.005775], [7.024104, 5.273203, 1.765698], [8.779904, 3.519047, 1.768413], [8.78737, 5.273203, 0.005775], [7.025938, 3.519107, 3.522379], [7.026475, 5.273203, 5.276475], [8.782619, 3.52094, 5.276475], [8.782619, 5.273203, 3.524212], [7.025938, 3.519107, 7.030571], [7.024104, 5.273203, 8.787252], [8.779904, 3.519047, 8.784537], [8.782619, 5.273203, 7.028738], [7.018353, 7.019715, 0.005775], [7.025997, 8.781265, 1.768413], [8.779904, 7.027359, 1.768413], [8.746238, 8.7476, 0.005775], [7.025938, 7.027299, 3.522379], [7.024104, 8.78398, 5.276475], [8.782619, 7.025466, 5.276475], [8.779904, 8.781265, 3.522319], [7.025938, 7.027299, 7.030571], [7.025997, 8.781265, 8.784537], [8.779904, 7.027359, 8.784537], [8.779904, 8.781265, 7.030631]]}}, {"cell": "clean Σ5(210) tilt boundary", "dft_version": "0.2.0", "k_mesh": [5, 4, 2], "energy_eV": -451566.4246210194, "stress_GPa": [[1.6314, -0.0106, 0.0351], [-0.0106, 3.216, 0.0229], [0.0351, 0.0229, 0.1059]], "total_site_moment_bohr_magnetons": 171.86, "start_made_by": "relaxation in the learned potential PET-OMat", "start_angstrom": {"symbols": ["Co", "Co", "Co", "Co", "Co", "Co", "Co", "Co", "Co", "Co", "Co", "Co", "Co", "Co", "Co", "Co", "Co", "Co", "Co", "Co", "Co", "Co", "Co", "Co", "Co", "Co", "Co", "Co", "Co", "Co", "Co", "Co", "Co", "Co", "Co", "Co", "Co", "Co", "Co", "Co", "Co", "Co", "Co", "Co", "Co", "Co", "Co", "Co", "Co", "Co", "Co", "Co", "Co", "Co", "Co", "Co", "Co", "Co", "Co", "Co", "Co", "Co", "Co", "Co", "Co", "Co", "Co", "Co", "Co", "Co", "Co", "Co", "Co", "Co", "Co", "Co", "Co", "Co", "Co", "Co", "Co", "Co", "Co", "Co", "Co", "Co", "Co", "Co"], "cell": [[7.0276, 0.0, 0.0], [0.0, 7.857096, -0.0], [-1.7569, -0.78571, 17.805987]], "positions": [[1.753147, 3.133728, 14.070207], [3.510207, 4.693011, 14.590036], [1.753363, 6.259583, 15.442981], [1.753302, 3.944539, 16.295298], [3.510115, 5.486709, 17.005949], [5.267083, -0.78548, 17.817278], [1.753352, 1.585137, 0.82262], [3.510165, 3.127307, 1.533271], [3.510104, 0.812263, 2.385587], [1.75326, 2.378835, 3.238532], [3.510319, 3.938118, 3.758361], [1.752694, 5.520577, 12.975297], [1.753119, 3.137698, 11.877654], [3.509909, 4.696283, 11.354159], [3.509965, 2.325697, 10.513047], [1.753144, 3.947771, 9.649158], [1.753283, 1.571649, 8.914284], [3.510322, 3.124075, 8.17941], [1.753502, 4.74615, 7.315522], [1.753558, 2.375563, 6.474409], [3.510348, 3.934149, 5.950914], [3.510773, 1.551269, 4.853271], [3.510047, 7.062276, 14.070207], [5.267107, 0.764463, 14.590036], [3.510263, 2.331036, 15.442981], [3.510202, 0.015991, 16.295298], [5.267015, 1.558161, 17.005949], [-0.003617, 3.143068, 17.817278], [3.510252, 5.513685, 0.82262], [5.267065, 7.055855, 1.533271], [5.267004, 4.740811, 2.385587], [3.51016, 6.307383, 3.238532], [5.267219, 0.00957, 3.758361], [3.509594, 1.59203, 12.975297], [3.510019, 7.066245, 11.877654], [5.266809, 0.767735, 11.354159], [5.266865, 6.254244, 10.513047], [3.510044, 0.019223, 9.649158], [3.510183, 5.500197, 8.914284], [5.267222, 7.052623, 8.17941], [3.510402, 0.817602, 7.315522], [3.510458, 6.304111, 6.474409], [5.267248, 0.005601, 5.950914], [5.267673, 5.479817, 4.853271], [5.266947, 3.133728, 14.070207], [-0.003593, 4.693011, 14.590036], [5.267163, 6.259583, 15.442981], [5.267102, 3.944539, 16.295298], [-0.003685, 5.486709, 17.005949], [1.753283, -0.78548, 17.817278], [5.267152, 1.585137, 0.82262], [-0.003635, 3.127307, 1.533271], [-0.003696, 0.812263, 2.385587], [5.26706, 2.378835, 3.238532], [-0.003481, 3.938118, 3.758361], [5.266494, 5.520577, 12.975297], [5.266919, 3.137698, 11.877654], [-0.003891, 4.696283, 11.354159], [-0.003835, 2.325697, 10.513047], [5.266944, 3.947771, 9.649158], [5.267083, 1.571649, 8.914284], [-0.003478, 3.124075, 8.17941], [5.267302, 4.74615, 7.315522], [5.267358, 2.375563, 6.474409], [-0.003452, 3.934149, 5.950914], [-0.003027, 1.551269, 4.853271], [-0.003753, 7.062276, 14.070207], [1.753307, 0.764463, 14.590036], [-0.003537, 2.331036, 15.442981], [-0.003598, 0.015991, 16.295298], [1.753215, 1.558161, 17.005949], [3.510183, 3.143068, 17.817278], [-0.003548, 5.513685, 0.82262], [1.753265, 7.055855, 1.533271], [1.753204, 4.740811, 2.385587], [-0.00364, 6.307383, 3.238532], [1.753419, 0.00957, 3.758361], [-0.004206, 1.59203, 12.975297], [-0.003781, 7.066245, 11.877654], [1.753009, 0.767735, 11.354159], [1.753065, 6.254244, 10.513047], [-0.003756, 0.019223, 9.649158], [-0.003617, 5.500197, 8.914284], [1.753422, 7.052623, 8.17941], [-0.003398, 0.817602, 7.315522], [-0.003342, 6.304111, 6.474409], [1.753448, 0.005601, 5.950914], [1.753873, 5.479817, 4.853271]]}, "relaxed_by_dft_angstrom": {"symbols": ["Co", "Co", "Co", "Co", "Co", "Co", "Co", "Co", "Co", "Co", "Co", "Co", "Co", "Co", "Co", "Co", "Co", "Co", "Co", "Co", "Co", "Co", "Co", "Co", "Co", "Co", "Co", "Co", "Co", "Co", "Co", "Co", "Co", "Co", "Co", "Co", "Co", "Co", "Co", "Co", "Co", "Co", "Co", "Co", "Co", "Co", "Co", "Co", "Co", "Co", "Co", "Co", "Co", "Co", "Co", "Co", "Co", "Co", "Co", "Co", "Co", "Co", "Co", "Co", "Co", "Co", "Co", "Co", "Co", "Co", "Co", "Co", "Co", "Co", "Co", "Co", "Co", "Co", "Co", "Co", "Co", "Co", "Co", "Co", "Co", "Co", "Co", "Co"], "cell": [[7.0276, 0.0, 0.0], [0.0, 7.857096, 0.0], [-1.7569, -0.78571, 17.805987]], "positions": [[1.753403, 3.126752, 14.063715], [3.510309, 4.68473, 14.605615], [1.753304, 6.254845, 15.459917], [1.75337, 3.94184, 16.287407], [3.510266, 5.491234, 17.007361], [5.267083, -0.78548, 17.817278], [1.753201, 1.580612, 0.821207], [3.510097, 3.130007, 1.541161], [3.510163, 0.817001, 2.368651], [1.753158, 2.387116, 3.222953], [3.510063, 3.945094, 3.764853], [1.753025, 5.52484, 12.976732], [1.752983, 3.131037, 11.879602], [3.509924, 4.687573, 11.351225], [3.509956, 2.321942, 10.498071], [1.753191, 3.946679, 9.653115], [1.753283, 1.571649, 8.914284], [3.510276, 3.125167, 8.175454], [1.753511, 4.749904, 7.330497], [1.753543, 2.384273, 6.477343], [3.510484, 3.940809, 5.948966], [3.510442, 1.547006, 4.851836], [3.510303, 7.0553, 14.063715], [5.267209, 0.756182, 14.605615], [3.510204, 2.326297, 15.459917], [3.51027, 0.013292, 16.287407], [5.267166, 1.562686, 17.007361], [-0.003617, 3.143068, 17.817278], [3.510101, 5.50916, 0.821207], [5.266997, 7.058555, 1.541161], [5.267063, 4.745549, 2.368651], [3.510058, 6.315664, 3.222953], [5.266963, 0.016546, 3.764853], [3.509925, 1.596292, 12.976732], [3.509883, 7.059585, 11.879602], [5.266824, 0.759025, 11.351225], [5.266856, 6.25049, 10.498071], [3.510091, 0.018131, 9.653115], [3.510183, 5.500197, 8.914284], [5.267176, 7.053715, 8.175454], [3.510411, 0.821356, 7.330497], [3.510443, 6.312821, 6.477343], [5.267384, 0.012261, 5.948966], [5.267342, 5.475554, 4.851836], [5.267203, 3.126752, 14.063715], [-0.003491, 4.68473, 14.605615], [5.267104, 6.254845, 15.459917], [5.26717, 3.94184, 16.287407], [-0.003534, 5.491234, 17.007361], [1.753283, -0.78548, 17.817278], [5.267001, 1.580612, 0.821207], [-0.003703, 3.130007, 1.541161], [-0.003637, 0.817001, 2.368651], [5.266958, 2.387116, 3.222953], [-0.003737, 3.945094, 3.764853], [5.266825, 5.52484, 12.976732], [5.266783, 3.131037, 11.879602], [-0.003876, 4.687573, 11.351225], [-0.003844, 2.321942, 10.498071], [5.266991, 3.946679, 9.653115], [5.267083, 1.571649, 8.914284], [-0.003524, 3.125167, 8.175454], [5.267311, 4.749904, 7.330497], [5.267343, 2.384273, 6.477343], [-0.003316, 3.940809, 5.948966], [-0.003358, 1.547006, 4.851836], [-0.003497, 7.0553, 14.063715], [1.753409, 0.756182, 14.605615], [-0.003596, 2.326297, 15.459917], [-0.00353, 0.013292, 16.287407], [1.753366, 1.562686, 17.007361], [3.510183, 3.143068, 17.817278], [-0.003699, 5.50916, 0.821207], [1.753197, 7.058555, 1.541161], [1.753263, 4.745549, 2.368651], [-0.003742, 6.315664, 3.222953], [1.753163, 0.016546, 3.764853], [-0.003875, 1.596292, 12.976732], [-0.003917, 7.059585, 11.879602], [1.753024, 0.759025, 11.351225], [1.753056, 6.25049, 10.498071], [-0.003709, 0.018131, 9.653115], [-0.003617, 5.500197, 8.914284], [1.753376, 7.053715, 8.175454], [-0.003389, 0.821356, 7.330497], [-0.003357, 6.312821, 6.477343], [1.753584, 0.012261, 5.948966], [1.753542, 5.475554, 4.851836]]}}, {"cell": "Σ5(210) tilt boundary with one Ti", "site": "in place of one Co, 0.4 Å from site 2, 15 neighbours at 2.45–3.17 Å and the next at 3.42, -0.7 µB", "energy_from_the_grain_eV": -0.539, "dft_version": "0.2.0", "k_mesh": [5, 4, 2], "energy_eV": -448940.12297360675, "stress_GPa": [[0.7442, -0.0093, 0.0242], [-0.0093, 2.4037, -0.3579], [0.0242, -0.3579, -0.6786]], "total_site_moment_bohr_magnetons": 167.92, "start_made_by": "relaxation in the learned potential PET-OMat", "start_angstrom": {"symbols": ["Co", "Co", "Co", "Co", "Co", "Co", "Co", "Co", "Co", "Co", "Co", "Co", "Co", "Co", "Co", "Co", "Co", "Co", "Co", "Co", "Co", "Co", "Co", "Co", "Co", "Co", "Co", "Co", "Co", "Co", "Co", "Co", "Co", "Co", "Co", "Co", "Co", "Co", "Co", "Co", "Co", "Co", "Co", "Co", "Co", "Co", "Co", "Co", "Co", "Co", "Co", "Co", "Co", "Co", "Co", "Co", "Co", "Ti", "Co", "Co", "Co", "Co", "Co", "Co", "Co", "Co", "Co", "Co", "Co", "Co", "Co", "Co", "Co", "Co", "Co", "Co", "Co", "Co", "Co", "Co", "Co", "Co", "Co", "Co", "Co", "Co", "Co", "Co"], "cell": [[7.0276, 0.0, 0.0], [0.0, 7.857096, 0.0], [-1.7569, -0.78571, 17.805987]], "positions": [[1.737579, 3.205783, 14.037255], [3.509763, 4.713233, 14.702792], [1.752979, 6.30788, 15.493195], [1.747726, 3.976214, 16.300031], [3.50961, 5.533418, 17.034975], [5.267741, -0.746126, 17.833413], [1.753119, 1.614336, 0.826776], [3.509939, 3.159853, 1.544016], [3.508663, 0.848544, 2.37697], [1.75375, 2.415284, 3.233945], [3.510149, 3.974897, 3.758932], [1.880761, 5.583657, 13.038347], [1.877971, 3.021282, 11.86211], [3.509902, 4.674928, 11.298162], [3.509756, 2.241808, 10.395401], [1.752838, 3.903406, 9.657844], [1.74105, 1.530581, 8.892798], [3.511119, 3.096547, 8.158192], [1.755742, 4.713917, 7.32508], [1.752969, 2.357249, 6.472119], [3.510998, 3.913855, 5.936641], [3.50955, 1.543468, 4.852488], [3.510299, 7.125113, 14.098009], [5.295638, 0.806108, 14.607321], [3.509574, 2.3643, 15.440733], [3.509952, 0.061843, 16.307567], [5.267677, 1.601266, 17.008473], [-0.00415, 3.175844, 17.825891], [3.510086, 5.542242, 0.831812], [5.265522, 7.093304, 1.556408], [5.267881, 4.77582, 2.368585], [3.510147, 6.34436, 3.244948], [5.269193, 0.045704, 3.768281], [3.511221, 1.537865, 12.98635], [3.510969, 7.052556, 11.880404], [5.260954, 0.711653, 11.321935], [5.271815, 6.22023, 10.495878], [3.510173, -0.050337, 9.634466], [3.510674, 5.454929, 8.900729], [5.268674, 7.008474, 8.168436], [3.510807, 0.78624, 7.323221], [3.510181, 6.283251, 6.468081], [5.270232, -0.017057, 5.947148], [5.275485, 5.472875, 4.853809], [5.282615, 3.205271, 14.036955], [-0.003894, 4.746417, 14.640937], [5.266714, 6.307466, 15.493654], [5.271902, 3.975523, 16.298718], [-0.003738, 5.532183, 17.028123], [1.751654, -0.745758, 17.833103], [5.26617, 1.616763, 0.834923], [-0.004355, 3.161359, 1.545542], [-0.002728, 0.850051, 2.37463], [5.265803, 2.41561, 3.237205], [-0.004064, 3.970509, 3.765068], [5.138323, 5.582378, 13.038457], [5.142443, 3.021141, 11.861516], [-0.004671, 4.551925, 11.723912], [-0.003047, 2.251077, 10.494665], [5.268847, 3.903939, 9.658185], [5.279806, 1.530601, 8.892874], [-0.003385, 3.0952, 8.183041], [5.26563, 4.71409, 7.325002], [5.267623, 2.356888, 6.470265], [-0.002724, 3.909251, 5.948318], [-0.002198, 1.547061, 4.849663], [-0.004351, 7.060559, 14.053115], [1.723615, 0.805662, 14.605295], [-0.003945, 2.378947, 15.462116], [-0.004066, 0.05469, 16.287113], [1.751991, 1.600923, 17.007276], [3.509729, 3.173929, 17.816506], [-0.004448, 5.542484, 0.828933], [1.75408, 7.090359, 1.553653], [1.752022, 4.776959, 2.372601], [-0.004515, 6.342498, 3.230404], [1.750507, 0.043415, 3.768517], [-0.00409, 1.644512, 12.954821], [-0.00377, 7.085889, 11.875354], [1.759195, 0.711036, 11.3245], [1.748979, 6.220452, 10.496316], [-0.00303, -0.032994, 9.632995], [-0.003003, 5.455591, 8.916848], [1.752575, 7.008199, 8.167842], [-0.003485, 0.789061, 7.316966], [-0.003294, 6.277064, 6.500226], [1.751834, -0.016306, 5.947329], [1.745913, 5.473004, 4.85476]]}, "relaxed_by_dft_angstrom": {"symbols": ["Co", "Co", "Co", "Co", "Co", "Co", "Co", "Co", "Co", "Co", "Co", "Co", "Co", "Co", "Co", "Co", "Co", "Co", "Co", "Co", "Co", "Co", "Co", "Co", "Co", "Co", "Co", "Co", "Co", "Co", "Co", "Co", "Co", "Co", "Co", "Co", "Co", "Co", "Co", "Co", "Co", "Co", "Co", "Co", "Co", "Co", "Co", "Co", "Co", "Co", "Co", "Co", "Co", "Co", "Co", "Co", "Co", "Ti", "Co", "Co", "Co", "Co", "Co", "Co", "Co", "Co", "Co", "Co", "Co", "Co", "Co", "Co", "Co", "Co", "Co", "Co", "Co", "Co", "Co", "Co", "Co", "Co", "Co", "Co", "Co", "Co", "Co", "Co"], "cell": [[7.0276, 0.0, 0.0], [0.0, 7.857096, 0.0], [-1.7569, -0.78571, 17.805987]], "positions": [[1.718254, 3.215251, 14.041231], [3.510192, 4.713688, 14.696713], [1.756783, 6.308324, 15.479297], [1.748478, 3.975522, 16.302743], [3.50993, 5.531448, 17.029711], [5.267991, -0.747189, 17.833976], [1.753189, 1.615342, 0.828221], [3.509854, 3.160491, 1.543767], [3.508007, 0.848922, 2.376295], [1.75396, 2.415385, 3.239197], [3.510105, 3.972231, 3.756758], [1.892725, 5.595755, 13.053181], [1.910549, 3.0208, 11.8706], [3.50998, 4.681382, 11.291404], [3.510013, 2.240531, 10.379668], [1.749027, 3.892384, 9.650754], [1.739229, 1.521253, 8.889498], [3.510414, 3.095243, 8.148287], [1.756251, 4.711896, 7.322367], [1.753902, 2.352656, 6.472084], [3.510022, 3.912375, 5.931345], [3.508606, 1.536244, 4.850759], [3.510527, 7.154711, 14.095146], [5.303624, 0.821289, 14.614371], [3.510132, 2.368028, 15.439807], [3.510375, 0.063403, 16.313365], [5.266573, 1.599158, 17.014552], [-0.003843, 3.17803, 17.831606], [3.51007, 5.545264, 0.831424], [5.266131, 7.091818, 1.553767], [5.267779, 4.775832, 2.369619], [3.5107, 6.344738, 3.246305], [5.269571, 0.045032, 3.765996], [3.509911, 1.538757, 13.011752], [3.510175, 7.055603, 11.877612], [5.255039, 0.71405, 11.322248], [5.26982, 6.215851, 10.487742], [3.510027, -0.052989, 9.6285], [3.510216, 5.445915, 8.90238], [5.264666, 7.004947, 8.166158], [3.510749, 0.783109, 7.321494], [3.510209, 6.278888, 6.471936], [5.270782, -0.02287, 5.944361], [5.276035, 5.470119, 4.855062], [5.302235, 3.215258, 14.041198], [-0.003457, 4.757381, 14.648131], [5.263601, 6.308136, 15.479662], [5.27188, 3.975346, 16.302444], [-0.003345, 5.531525, 17.024655], [1.752314, -0.747195, 17.833293], [5.266884, 1.617269, 0.83886], [-0.003648, 3.161243, 1.545963], [-0.001768, 0.850309, 2.376296], [5.265896, 2.415601, 3.242675], [-0.004053, 3.970106, 3.762362], [5.127496, 5.595312, 13.052919], [5.109235, 3.020958, 11.870706], [-0.00362, 4.545727, 11.738427], [-0.00372, 2.248002, 10.500105], [5.271151, 3.892228, 9.650541], [5.281168, 1.521451, 8.889231], [-0.003614, 3.091055, 8.174672], [5.264356, 4.711601, 7.322017], [5.267044, 2.352278, 6.469429], [-0.003031, 3.908018, 5.945437], [-0.001813, 1.547841, 4.853817], [-0.003833, 7.072386, 14.040342], [1.716612, 0.820784, 14.613627], [-0.003648, 2.379073, 15.476029], [-0.003751, 0.049719, 16.290634], [1.753764, 1.598783, 17.013319], [3.510192, 3.17325, 17.818614], [-0.003742, 5.545674, 0.829431], [1.753959, 7.091543, 1.551274], [1.7523, 4.778542, 2.375279], [-0.004513, 6.343473, 3.235245], [1.750362, 0.041304, 3.767139], [-0.003917, 1.649835, 12.956295], [-0.004209, 7.084009, 11.863828], [1.764781, 0.713611, 11.322648], [1.750194, 6.215945, 10.488156], [-0.003931, -0.034486, 9.627473], [-0.003749, 5.451359, 8.917185], [1.755641, 7.004981, 8.166374], [-0.00376, 0.785108, 7.31349], [-0.003269, 6.273666, 6.493866], [1.749934, -0.021849, 5.945484], [1.744514, 5.470697, 4.856579]]}}, {"cell": "Σ5(210) tilt boundary with one Ti", "site": "in place of one Co, 0.0 Å from site 3, 12 neighbours at 2.62–2.69 Å and the next at 3.41, -0.9 µB", "energy_from_the_grain_eV": -0.458, "dft_version": "0.2.0", "k_mesh": [5, 4, 2], "energy_eV": -448940.031821481, "stress_GPa": [[0.8117, -0.0078, 0.0262], [-0.0078, 2.5079, -0.0083], [0.0262, -0.0083, -1.0919]], "total_site_moment_bohr_magnetons": 167.67, "start_made_by": "relaxation in the learned potential PET-OMat", "start_angstrom": {"symbols": ["Co", "Co", "Co", "Co", "Co", "Co", "Co", "Co", "Co", "Co", "Co", "Co", "Co", "Co", "Co", "Co", "Co", "Co", "Co", "Co", "Co", "Co", "Co", "Co", "Co", "Co", "Co", "Co", "Co", "Co", "Co", "Co", "Co", "Co", "Co", "Co", "Co", "Co", "Co", "Co", "Co", "Co", "Co", "Co", "Co", "Co", "Co", "Co", "Co", "Co", "Co", "Co", "Co", "Co", "Co", "Co", "Co", "Co", "Co", "Co", "Co", "Co", "Co", "Co", "Co", "Co", "Co", "Co", "Co", "Co", "Co", "Co", "Co", "Co", "Co", "Co", "Co", "Ti", "Co", "Co", "Co", "Co", "Co", "Co", "Co", "Co", "Co", "Co"], "cell": [[7.0276, 0.0, 0.0], [0.0, 7.857096, 0.0], [-1.7569, -0.78571, 17.805987]], "positions": [[1.818055, 3.139464, 14.077183], [3.510426, 4.711139, 14.675817], [1.748044, 6.243523, 15.470955], [1.748195, 3.938944, 16.314054], [3.510007, 5.48781, 17.035562], [5.272984, -0.790977, 17.831601], [1.752848, 1.577682, 0.837438], [3.509907, 3.130912, 1.564242], [3.509228, 0.818759, 2.378145], [1.753255, 2.391086, 3.236631], [3.510034, 3.95325, 3.773693], [1.789326, 5.518084, 12.98162], [1.818624, 3.145055, 11.877481], [3.509256, 4.717832, 11.289155], [3.510002, 2.321508, 10.449431], [1.748318, 3.94952, 9.639581], [1.751311, 1.582189, 8.884057], [3.510383, 3.135092, 8.159131], [1.751579, 4.758542, 7.327701], [1.753807, 2.395829, 6.454709], [3.510619, 3.957593, 5.949154], [3.509873, 1.549999, 4.850688], [3.511018, 7.061278, 14.072747], [5.24144, 0.749448, 14.697287], [3.509663, 2.32237, 15.521597], [3.509747, -0.002778, 16.320411], [5.269414, 1.56362, 17.044254], [-0.003841, 3.143204, 17.847178], [3.508596, 5.509793, 0.839518], [5.266597, 7.061484, 1.554101], [5.266301, 4.751929, 2.384798], [3.509626, 6.321994, 3.236328], [5.266923, 0.022229, 3.771153], [3.51011, 1.568782, 12.980284], [3.510447, 7.068921, 11.879303], [5.242881, 0.757044, 11.266653], [5.273705, 6.243657, 10.499099], [3.510095, 0.00911, 9.629913], [3.510485, 5.50572, 8.897571], [5.276388, 7.055632, 8.174489], [3.510446, 0.828996, 7.319262], [3.510169, 6.324616, 6.475932], [5.269884, 0.018075, 5.951744], [5.268607, 5.485368, 4.856905], [5.202361, 3.138933, 14.077258], [-0.004162, 4.639632, 14.55343], [5.272382, 6.243352, 15.471809], [5.271903, 3.938713, 16.313764], [-0.003615, 5.48588, 17.00943], [1.746688, -0.791081, 17.831611], [5.26677, 1.578987, 0.842671], [-0.004104, 3.130715, 1.563164], [-0.002978, 0.819062, 2.378769], [5.266331, 2.392266, 3.239604], [-0.003807, 3.952787, 3.77071], [5.230699, 5.518273, 12.981912], [5.201433, 3.146328, 11.877283], [-0.003982, 4.645155, 11.41787], [-0.00359, 2.35553, 10.449175], [5.272214, 3.949347, 9.639374], [5.269316, 1.582445, 8.883757], [-0.003556, 3.132837, 8.154984], [5.269429, 4.758344, 7.327247], [5.266183, 2.395866, 6.453506], [-0.002711, 3.954697, 5.945483], [-0.002516, 1.550615, 4.851801], [-0.003727, 7.028152, 14.071407], [1.778933, 0.749484, 14.696051], [-0.003391, 2.35396, 15.52255], [-0.003486, 0.018379, 16.288671], [1.751021, 1.563854, 17.044977], [3.509842, 3.144895, 17.845907], [-0.002744, 5.5097, 0.839422], [1.752917, 7.05582, 1.550167], [1.753525, 4.750596, 2.387902], [-0.003849, 6.322176, 3.235478], [1.753209, 0.020566, 3.770402], [-0.004524, 1.649176, 12.982198], [-0.003082, 7.034758, 11.883267], [1.776654, 0.757343, 11.267321], [1.746725, 6.244348, 10.498108], [-0.003691, 0.031924, 9.663388], [-0.003563, 5.500968, 8.926765], [1.744456, 7.055901, 8.174115], [-0.003223, 0.828943, 7.324706], [-0.003835, 6.318658, 6.482755], [1.751765, 0.01812, 5.95126], [1.752453, 5.48574, 4.85823]]}, "relaxed_by_dft_angstrom": {"symbols": ["Co", "Co", "Co", "Co", "Co", "Co", "Co", "Co", "Co", "Co", "Co", "Co", "Co", "Co", "Co", "Co", "Co", "Co", "Co", "Co", "Co", "Co", "Co", "Co", "Co", "Co", "Co", "Co", "Co", "Co", "Co", "Co", "Co", "Co", "Co", "Co", "Co", "Co", "Co", "Co", "Co", "Co", "Co", "Co", "Co", "Co", "Co", "Co", "Co", "Co", "Co", "Co", "Co", "Co", "Co", "Co", "Co", "Co", "Co", "Co", "Co", "Co", "Co", "Co", "Co", "Co", "Co", "Co", "Co", "Co", "Co", "Co", "Co", "Co", "Co", "Co", "Co", "Ti", "Co", "Co", "Co", "Co", "Co", "Co", "Co", "Co", "Co", "Co"], "cell": [[7.0276, 0.0, 0.0], [0.0, 7.857096, 0.0], [-1.7569, -0.78571, 17.805987]], "positions": [[1.827681, 3.143229, 14.080664], [3.510557, 4.714785, 14.677688], [1.747839, 6.247091, 15.475919], [1.746508, 3.935534, 16.31398], [3.510318, 5.481832, 17.033212], [5.271133, -0.791324, 17.83741], [1.752961, 1.580298, 0.841661], [3.509861, 3.133762, 1.563815], [3.509514, 0.821862, 2.384162], [1.753982, 2.394406, 3.243689], [3.509988, 3.953696, 3.772276], [1.790836, 5.520832, 12.982158], [1.825557, 3.150422, 11.877554], [3.509949, 4.721803, 11.288192], [3.510049, 2.324833, 10.443365], [1.746122, 3.943475, 9.639796], [1.750496, 1.57877, 8.87902], [3.510242, 3.132747, 8.154977], [1.75226, 4.756864, 7.32453], [1.753297, 2.396986, 6.453421], [3.510407, 3.955955, 5.946317], [3.509754, 1.549197, 4.850402], [3.510268, 7.064874, 14.077552], [5.238723, 0.748382, 14.70367], [3.510084, 2.326152, 15.527847], [3.510268, -0.005311, 16.331934], [5.270899, 1.561434, 17.048451], [-0.003491, 3.144663, 17.852087], [3.509124, 5.51164, 0.841197], [5.266665, 7.061883, 1.554631], [5.266645, 4.75656, 2.390173], [3.508886, 6.323932, 3.242567], [5.266832, 0.022182, 3.769523], [3.509756, 1.561646, 12.981096], [3.509773, 7.075232, 11.877912], [5.241226, 0.75811, 11.254694], [5.272636, 6.246571, 10.494433], [3.509935, 0.005852, 9.619579], [3.510024, 5.497547, 8.901193], [5.2705, 7.052934, 8.168369], [3.510456, 0.829143, 7.314206], [3.510359, 6.322066, 6.466842], [5.270136, 0.018804, 5.949278], [5.270209, 5.484146, 4.856767], [5.192871, 3.142846, 14.081051], [-0.003716, 4.645711, 14.567897], [5.272572, 6.247327, 15.476221], [5.274082, 3.935332, 16.314334], [-0.003606, 5.487264, 17.015377], [1.749177, -0.791418, 17.83719], [5.267121, 1.583302, 0.845398], [-0.003538, 3.133244, 1.563078], [-0.003263, 0.822094, 2.385507], [5.265996, 2.394464, 3.246234], [-0.003836, 3.952126, 3.769942], [5.229245, 5.521323, 12.981993], [5.194122, 3.150495, 11.878195], [-0.004149, 4.651875, 11.399011], [-0.004066, 2.349871, 10.454591], [5.273893, 3.943212, 9.640056], [5.269841, 1.578775, 8.878553], [-0.003562, 3.132471, 8.150623], [5.268282, 4.756716, 7.32483], [5.267462, 2.396561, 6.4519], [-0.003512, 3.955227, 5.944243], [-0.003064, 1.551927, 4.850088], [-0.003553, 7.03037, 14.076152], [1.781578, 0.748267, 14.704013], [-0.003334, 2.34727, 15.509213], [-0.003699, 0.01219, 16.299221], [1.7495, 1.561176, 17.049016], [3.509979, 3.145452, 17.850431], [-0.002695, 5.511579, 0.84131], [1.753347, 7.057566, 1.552543], [1.753471, 4.754082, 2.390769], [-0.002777, 6.324297, 3.240655], [1.753059, 0.021872, 3.769861], [-0.003572, 1.626879, 12.981953], [-0.003871, 7.037774, 11.877533], [1.778713, 0.75799, 11.255171], [1.747324, 6.246424, 10.494994], [-0.00357, 0.022402, 9.65006], [-0.003617, 5.500908, 8.920305], [1.749838, 7.052756, 8.168635], [-0.00352, 0.827487, 7.318389], [-0.003277, 6.318649, 6.476379], [1.750661, 0.019413, 5.949533], [1.750291, 5.484425, 4.85756]]}}, {"cell": "Σ5(210) tilt boundary with one Ti", "site": "in place of one Co, 0.1 Å from site 4, 12 neighbours at 2.45–2.61 Å and the next at 3.30, -0.7 µB", "energy_from_the_grain_eV": 0.046, "dft_version": "0.2.0", "k_mesh": [5, 4, 2], "energy_eV": -448939.5361287217, "stress_GPa": [[0.6326, -0.0062, 0.0241], [-0.0062, 2.4164, 0.0421], [0.0241, 0.0421, -0.7699]], "total_site_moment_bohr_magnetons": 167.96, "start_made_by": "relaxation in the learned potential PET-OMat", "start_angstrom": {"symbols": ["Co", "Co", "Ti", "Co", "Co", "Co", "Co", "Co", "Co", "Co", "Co", "Co", "Co", "Co", "Co", "Co", "Co", "Co", "Co", "Co", "Co", "Co", "Co", "Co", "Co", "Co", "Co", "Co", "Co", "Co", "Co", "Co", "Co", "Co", "Co", "Co", "Co", "Co", "Co", "Co", "Co", "Co", "Co", "Co", "Co", "Co", "Co", "Co", "Co", "Co", "Co", "Co", "Co", "Co", "Co", "Co", "Co", "Co", "Co", "Co", "Co", "Co", "Co", "Co", "Co", "Co", "Co", "Co", "Co", "Co", "Co", "Co", "Co", "Co", "Co", "Co", "Co", "Co", "Co", "Co", "Co", "Co", "Co", "Co", "Co", "Co", "Co", "Co"], "cell": [[7.0276, 0.0, 0.0], [0.0, 7.857096, 0.0], [-1.7569, -0.78571, 17.805987]], "positions": [[1.751515, 3.226354, 14.068332], [3.581857, 4.669396, 14.555823], [1.752883, 6.241054, 15.449927], [1.753803, 3.878311, 16.336105], [3.550118, 5.468293, 17.059101], [5.266404, -0.788683, 17.848405], [1.74973, 1.571551, 0.847276], [3.509479, 3.121462, 1.545219], [3.510419, 0.8173, 2.395359], [1.751021, 2.38599, 3.244979], [3.510066, 3.938381, 3.773052], [1.751283, 5.529268, 12.909157], [1.752798, 3.123345, 11.877576], [3.512653, 4.687712, 11.340825], [3.51465, 2.321888, 10.497679], [1.754029, 3.948052, 9.657583], [1.753797, 1.576425, 8.917794], [3.509602, 3.130904, 8.178208], [1.753991, 4.758445, 7.333663], [1.753289, 2.393835, 6.481657], [3.510971, 3.94833, 5.956017], [3.511105, 1.551919, 4.868764], [3.566288, 7.102904, 14.039977], [5.266458, 0.785496, 14.652547], [3.496492, 2.333391, 15.467443], [3.549804, 0.035415, 16.311427], [5.266857, 1.575495, 17.033516], [-0.006562, 3.126255, 17.834112], [3.509577, 5.510864, 0.814757], [5.268697, 7.054234, 1.564625], [5.26132, 4.738727, 2.379409], [3.509787, 6.31014, 3.229463], [5.265128, 0.012715, 3.784051], [3.511949, 1.618709, 12.973978], [3.496305, 7.053685, 11.868639], [5.266357, 0.756566, 11.360392], [5.266757, 6.256228, 10.492626], [3.512133, 0.023237, 9.651949], [3.512123, 5.506013, 8.908866], [5.267938, 7.059245, 8.176377], [3.510182, 0.829938, 7.337073], [3.509818, 6.322706, 6.476149], [5.267718, 0.02288, 5.961496], [5.263414, 5.476803, 4.857868], [5.26871, 3.090371, 14.062936], [-0.076687, 4.671263, 14.562848], [5.265752, 6.261809, 15.479301], [5.265965, 3.930789, 16.286229], [-0.04465, 5.468223, 17.05833], [1.752984, -0.779771, 17.883515], [5.269854, 1.571333, 0.847507], [-0.003652, 3.119484, 1.570037], [-0.004113, 0.811641, 2.394567], [5.268219, 2.386119, 3.244257], [-0.003968, 3.951163, 3.776436], [5.269257, 5.538378, 12.954469], [5.268023, 3.138521, 11.877014], [-0.006705, 4.688123, 11.336595], [-0.008052, 2.320895, 10.497849], [5.266806, 3.950559, 9.649133], [5.267336, 1.576764, 8.915848], [-0.002101, 3.130819, 8.179394], [5.267107, 4.758583, 7.330982], [5.267303, 2.393088, 6.483301], [-0.00288, 3.948097, 5.957567], [-0.003679, 1.551973, 4.864124], [-0.060211, 7.103584, 14.040345], [1.753647, 0.826518, 14.547645], [0.009679, 2.332093, 15.468642], [-0.044174, 0.034414, 16.311587], [1.753188, 1.515405, 17.004365], [3.512361, 3.125443, 17.834595], [-0.003953, 5.49128, 0.848065], [1.751012, 7.05416, 1.563316], [1.758384, 4.739142, 2.379958], [-0.004113, 6.312545, 3.242728], [1.755124, 0.012377, 3.782309], [-0.005499, 1.615981, 12.974175], [0.010699, 7.053697, 11.867973], [1.753274, 0.761631, 11.351862], [1.753755, 6.25414, 10.471838], [-0.00487, 0.023267, 9.651612], [-0.004863, 5.50613, 8.908131], [1.753391, 7.061622, 8.172071], [-0.002577, 0.830459, 7.335794], [-0.003022, 6.321493, 6.472063], [1.754209, 0.024597, 5.958787], [1.757574, 5.476054, 4.858878]]}, "relaxed_by_dft_angstrom": {"symbols": ["Co", "Co", "Ti", "Co", "Co", "Co", "Co", "Co", "Co", "Co", "Co", "Co", "Co", "Co", "Co", "Co", "Co", "Co", "Co", "Co", "Co", "Co", "Co", "Co", "Co", "Co", "Co", "Co", "Co", "Co", "Co", "Co", "Co", "Co", "Co", "Co", "Co", "Co", "Co", "Co", "Co", "Co", "Co", "Co", "Co", "Co", "Co", "Co", "Co", "Co", "Co", "Co", "Co", "Co", "Co", "Co", "Co", "Co", "Co", "Co", "Co", "Co", "Co", "Co", "Co", "Co", "Co", "Co", "Co", "Co", "Co", "Co", "Co", "Co", "Co", "Co", "Co", "Co", "Co", "Co", "Co", "Co", "Co", "Co", "Co", "Co", "Co", "Co"], "cell": [[7.0276, 0.0, 0.0], [0.0, 7.857096, 0.0], [-1.7569, -0.78571, 17.805987]], "positions": [[1.75352, 3.228771, 14.065509], [3.587312, 4.667057, 14.545053], [1.753549, 6.245386, 15.404757], [1.753274, 3.886893, 16.334443], [3.541878, 5.466663, 17.055082], [5.266943, -0.785062, 17.851691], [1.751444, 1.573002, 0.84947], [3.509971, 3.126027, 1.548133], [3.510339, 0.816616, 2.399323], [1.753473, 2.384339, 3.249807], [3.510721, 3.937549, 3.778211], [1.752872, 5.558948, 12.906652], [1.753599, 3.117907, 11.879843], [3.502511, 4.683342, 11.336186], [3.516229, 2.320145, 10.494995], [1.752675, 3.941942, 9.657328], [1.753191, 1.574368, 8.915421], [3.511149, 3.129727, 8.180402], [1.753687, 4.757928, 7.335795], [1.754613, 2.393413, 6.481024], [3.509673, 3.948612, 5.959284], [3.510477, 1.547836, 4.868212], [3.592172, 7.11426, 14.036498], [5.267141, 0.791139, 14.67883], [3.49262, 2.334206, 15.46767], [3.538178, 0.035061, 16.319567], [5.267135, 1.576102, 17.038858], [-0.007314, 3.131187, 17.836146], [3.509892, 5.508131, 0.822605], [5.266546, 7.055639, 1.561371], [5.262302, 4.740854, 2.386695], [3.510243, 6.313401, 3.24475], [5.270515, 0.010479, 3.783545], [3.514572, 1.613038, 12.978775], [3.484813, 7.05591, 11.863958], [5.26657, 0.752668, 11.362971], [5.267191, 6.255187, 10.501234], [3.513604, 0.019743, 9.646244], [3.513244, 5.503776, 8.910498], [5.267558, 7.057871, 8.176831], [3.509918, 0.829103, 7.334193], [3.509822, 6.320365, 6.476642], [5.265983, 0.02108, 5.961268], [5.266259, 5.474884, 4.860899], [5.266676, 3.074157, 14.062045], [-0.080842, 4.666195, 14.543454], [5.267108, 6.254119, 15.49609], [5.267217, 3.925294, 16.288435], [-0.035401, 5.466442, 17.053922], [1.753483, -0.785856, 17.879889], [5.268797, 1.573361, 0.848677], [-0.003691, 3.122703, 1.568438], [-0.004081, 0.814748, 2.395799], [5.266511, 2.3838, 3.248741], [-0.004633, 3.943832, 3.7781], [5.266754, 5.535466, 12.937883], [5.266165, 3.141421, 11.88012], [0.003487, 4.682695, 11.338333], [-0.010125, 2.320391, 10.495216], [5.267586, 3.950571, 9.648947], [5.267104, 1.57447, 8.912008], [-0.004456, 3.129152, 8.1795], [5.267118, 4.756671, 7.331901], [5.266404, 2.392338, 6.479205], [-0.002571, 3.948393, 5.960078], [-0.003501, 1.552715, 4.865719], [-0.08545, 7.114447, 14.036487], [1.75307, 0.826349, 14.538891], [0.0138, 2.334809, 15.467657], [-0.031559, 0.035221, 16.319921], [1.753081, 1.524057, 17.021184], [3.513659, 3.131384, 17.835621], [-0.003528, 5.497834, 0.848424], [1.753717, 7.055212, 1.55997], [1.757754, 4.740898, 2.387917], [-0.00399, 6.312075, 3.243056], [1.749499, 0.0097, 3.781197], [-0.008624, 1.613475, 12.978683], [0.020873, 7.056513, 11.863691], [1.75311, 0.76756, 11.347465], [1.752867, 6.252522, 10.459154], [-0.007293, 0.020793, 9.645902], [-0.006595, 5.503658, 8.910052], [1.752884, 7.063558, 8.169745], [-0.003112, 0.829527, 7.331537], [-0.00263, 6.320408, 6.473652], [1.754693, 0.023557, 5.95709], [1.754451, 5.473305, 4.861753]]}}, {"cell": "clean Σ5(310) tilt boundary", "dft_version": "0.2.0", "k_mesh": [5, 4, 2], "energy_eV": -492618.604804432, "stress_GPa": [[0.0488, 0.0481, -0.0132], [0.0481, 1.1617, 0.0395], [-0.0132, 0.0395, 0.5342]], "total_site_moment_bohr_magnetons": 187.54, "start_made_by": "relaxation in the learned potential PET-OMat", "start_angstrom": {"symbols": ["Co", "Co", "Co", "Co", "Co", "Co", "Co", "Co", "Co", "Co", "Co", "Co", "Co", "Co", "Co", "Co", "Co", "Co", "Co", "Co", "Co", "Co", "Co", "Co", "Co", "Co", "Co", "Co", "Co", "Co", "Co", "Co", "Co", "Co", "Co", "Co", "Co", "Co", "Co", "Co", "Co", "Co", "Co", "Co", "Co", "Co", "Co", "Co", "Co", "Co", "Co", "Co", "Co", "Co", "Co", "Co", "Co", "Co", "Co", "Co", "Co", "Co", "Co", "Co", "Co", "Co", "Co", "Co", "Co", "Co", "Co", "Co", "Co", "Co", "Co", "Co", "Co", "Co", "Co", "Co", "Co", "Co", "Co", "Co", "Co", "Co", "Co", "Co", "Co", "Co", "Co", "Co", "Co", "Co", "Co", "Co"], "cell": [[3.5138, 5.555806, 0.0], [-7.0276, 5.555806, 0.0], [0.0, 1.111161, 18.178242]], "positions": [[-2.636704, 10.810594, 14.196378], [-0.879789, 6.961, 14.578898], [-2.636742, 8.63243, 15.111154], [-4.393464, 4.709042, 15.663759], [-6.150515, 6.427801, 16.287619], [-0.879741, 8.071929, 16.793511], [-2.636578, 9.732866, 17.362056], [-4.393451, 5.840292, 17.896879], [-2.637217, 6.413641, 0.308053], [-0.88029, 8.076872, 0.842876], [-2.637127, 9.737809, 1.411421], [-0.880153, 5.826131, 1.917313], [-2.637203, 7.544891, 2.541173], [-0.880126, 9.177308, 3.093778], [-6.150879, 5.292933, 3.626034], [-0.880163, 6.999144, 4.008554], [-2.636998, 7.456499, 13.091003], [-0.879883, 9.191153, 13.092301], [-2.636728, 10.813626, 11.986656], [-0.880039, 6.962441, 11.600728], [-2.63668, 8.631593, 11.071899], [-4.393859, 4.705992, 10.527777], [-2.637061, 6.431985, 9.886999], [-0.880114, 8.075699, 9.394376], [-2.636754, 9.734039, 8.810556], [-4.393606, 5.821948, 8.317933], [-2.636809, 7.547941, 7.677155], [-0.880188, 9.178145, 7.133033], [-6.150629, 5.291491, 6.604204], [-0.88014, 6.996112, 6.218275], [-2.636985, 8.618585, 5.112631], [-4.39367, 4.797433, 5.113929], [0.877096, 5.254789, 14.196378], [-4.393589, 6.961, 14.578898], [0.877058, 3.076624, 15.111154], [-4.393464, 10.264847, 15.663759], [0.877085, 6.427801, 16.287619], [-4.393541, 8.071929, 16.793511], [0.877222, 4.177061, 17.362056], [2.634149, 5.840292, 17.896879], [-6.151017, 6.413641, 0.308053], [-4.39409, 8.076872, 0.842876], [0.876673, 4.182003, 1.411421], [-4.393953, 5.826131, 1.917313], [0.876597, 1.989085, 2.541173], [-4.393926, 9.177308, 3.093778], [0.876721, 5.292933, 3.626034], [-4.393963, 6.999144, 4.008554], [-6.150798, 7.456499, 13.091003], [-4.393683, 9.191153, 13.092301], [0.877072, 5.257821, 11.986656], [-4.393839, 6.962441, 11.600728], [0.87712, 3.075787, 11.071899], [-4.393859, 10.261798, 10.527777], [-6.150861, 6.431985, 9.886999], [-4.393914, 8.075699, 9.394376], [0.877046, 4.178233, 8.810556], [2.633994, 5.821948, 8.317933], [0.876991, 1.992135, 7.677155], [-4.393988, 9.178145, 7.133033], [0.876971, 5.291491, 6.604204], [-4.39394, 6.996112, 6.218275], [0.876815, 3.062779, 5.112631], [2.63393, 4.797433, 5.113929], [-2.636704, 5.254789, 14.196378], [2.634011, 6.961, 14.578898], [-2.636742, 3.076624, 15.111154], [-0.879664, 4.709042, 15.663759], [-2.636715, 6.427801, 16.287619], [-0.879741, 2.516124, 16.793511], [-2.636578, 4.177061, 17.362056], [-0.879651, 5.840292, 17.896879], [0.876583, 6.413641, 0.308053], [-0.88029, 2.521066, 0.842876], [-2.637127, 4.182003, 1.411421], [2.633647, 5.826131, 1.917313], [0.876597, 7.544891, 2.541173], [-0.880126, 3.621503, 3.093778], [-2.637079, 5.292933, 3.626034], [-0.880163, 1.443338, 4.008554], [0.876802, 7.456499, 13.091003], [-0.879883, 3.635347, 13.092301], [-2.636728, 5.257821, 11.986656], [2.633761, 6.962441, 11.600728], [-2.63668, 3.075787, 11.071899], [-0.880059, 4.705992, 10.527777], [0.876739, 6.431985, 9.886999], [-0.880114, 2.519893, 9.394376], [-2.636754, 4.178233, 8.810556], [-0.879806, 5.821948, 8.317933], [0.876991, 7.547941, 7.677155], [-0.880188, 3.62234, 7.133033], [-2.636829, 5.291491, 6.604204], [-0.88014, 1.440306, 6.218275], [-2.636985, 3.062779, 5.112631], [-0.87987, 4.797433, 5.113929]]}, "relaxed_by_dft_angstrom": {"symbols": ["Co", "Co", "Co", "Co", "Co", "Co", "Co", "Co", "Co", "Co", "Co", "Co", "Co", "Co", "Co", "Co", "Co", "Co", "Co", "Co", "Co", "Co", "Co", "Co", "Co", "Co", "Co", "Co", "Co", "Co", "Co", "Co", "Co", "Co", "Co", "Co", "Co", "Co", "Co", "Co", "Co", "Co", "Co", "Co", "Co", "Co", "Co", "Co", "Co", "Co", "Co", "Co", "Co", "Co", "Co", "Co", "Co", "Co", "Co", "Co", "Co", "Co", "Co", "Co", "Co", "Co", "Co", "Co", "Co", "Co", "Co", "Co", "Co", "Co", "Co", "Co", "Co", "Co", "Co", "Co", "Co", "Co", "Co", "Co", "Co", "Co", "Co", "Co", "Co", "Co", "Co", "Co", "Co", "Co", "Co", "Co"], "cell": [[3.5138, 5.555806, 0.0], [-7.0276, 5.555806, 0.0], [0.0, 1.111161, 18.178242]], "positions": [[-2.636446, 10.809522, 14.195969], [-0.879503, 6.940236, 14.581838], [-2.636291, 8.62345, 15.123669], [-4.393398, 4.700156, 15.673595], [-6.150312, 6.422511, 16.290955], [-0.879608, 8.066246, 16.784538], [-2.636683, 9.733011, 17.356532], [-4.393758, 5.841734, 17.901857], [-2.63691, 6.412199, 0.303075], [-0.880185, 8.076727, 0.8484], [-2.63726, 9.743492, 1.420394], [-0.880355, 5.831422, 1.913977], [-2.63727, 7.553777, 2.531337], [-0.880577, 9.186288, 3.081263], [-6.151165, 5.313697, 3.623094], [-0.880422, 7.000217, 4.008963], [-2.636435, 7.434305, 13.09108], [-0.879287, 9.23445, 13.08801], [-2.636367, 10.818494, 11.985196], [-0.879501, 6.948737, 11.59576], [-2.636293, 8.628003, 11.05985], [-4.393476, 4.69969, 10.51775], [-2.636699, 6.430099, 9.886192], [-0.87992, 8.073597, 9.393431], [-2.636948, 9.736141, 8.811501], [-4.393969, 5.823833, 8.31874], [-2.637192, 7.554242, 7.687182], [-0.880575, 9.181736, 7.145081], [-6.151167, 5.305195, 6.609172], [-0.8805, 6.991244, 6.219736], [-2.637581, 8.575288, 5.116922], [-4.394232, 4.819628, 5.113852], [0.877354, 5.253716, 14.195969], [-4.393303, 6.940236, 14.581838], [0.877509, 3.067644, 15.123669], [-4.393398, 10.255962, 15.673595], [0.877288, 6.422511, 16.290955], [-4.393408, 8.066246, 16.784538], [0.877117, 4.177205, 17.356532], [2.633842, 5.841734, 17.901857], [-6.15071, 6.412199, 0.303075], [-4.393985, 8.076727, 0.8484], [0.87654, 4.187686, 1.420394], [-4.394155, 5.831422, 1.913977], [0.87653, 1.997971, 2.531337], [-4.394377, 9.186288, 3.081263], [0.876435, 5.313697, 3.623094], [-4.394222, 7.000217, 4.008963], [-6.150235, 7.434305, 13.09108], [-4.393087, 9.23445, 13.08801], [0.877433, 5.262688, 11.985196], [-4.393301, 6.948737, 11.59576], [0.877507, 3.072197, 11.05985], [-4.393476, 10.255496, 10.51775], [-6.150499, 6.430099, 9.886192], [-4.39372, 8.073597, 9.393431], [0.876852, 4.180335, 8.811501], [2.633631, 5.823833, 8.31874], [0.876608, 1.998436, 7.687182], [-4.394375, 9.181736, 7.145081], [0.876433, 5.305195, 6.609172], [-4.3943, 6.991244, 6.219736], [0.876219, 3.019482, 5.116922], [2.633368, 4.819628, 5.113852], [-2.636446, 5.253716, 14.195969], [2.634297, 6.940236, 14.581838], [-2.636291, 3.067644, 15.123669], [-0.879598, 4.700156, 15.673595], [-2.636512, 6.422511, 16.290955], [-0.879608, 2.51044, 16.784538], [-2.636683, 4.177205, 17.356532], [-0.879958, 5.841734, 17.901857], [0.87689, 6.412199, 0.303075], [-0.880185, 2.520921, 0.8484], [-2.63726, 4.187686, 1.420394], [2.633445, 5.831422, 1.913977], [0.87653, 7.553777, 2.531337], [-0.880577, 3.630482, 3.081263], [-2.637365, 5.313697, 3.623094], [-0.880422, 1.444411, 4.008963], [0.877365, 7.434305, 13.09108], [-0.879287, 3.678644, 13.08801], [-2.636367, 5.262688, 11.985196], [2.634299, 6.948737, 11.59576], [-2.636293, 3.072197, 11.05985], [-0.879676, 4.69969, 10.51775], [0.877101, 6.430099, 9.886192], [-0.87992, 2.517791, 9.393431], [-2.636948, 4.180335, 8.811501], [-0.880169, 5.823833, 8.31874], [0.876608, 7.554242, 7.687182], [-0.880575, 3.62593, 7.145081], [-2.637367, 5.305195, 6.609172], [-0.8805, 1.435438, 6.219736], [-2.637581, 3.019482, 5.116922], [-0.880432, 4.819628, 5.113852]]}}, {"cell": "Σ5(310) tilt boundary with one Ti", "site": "in place of one Co, 0.0 Å from site 2, 14 neighbours at 2.55–2.80 Å and the next at 3.47, -0.8 µB", "energy_from_the_grain_eV": -0.9, "dft_version": "0.2.0", "k_mesh": [5, 4, 2], "energy_eV": -489992.66359587404, "stress_GPa": [[-0.5826, 0.0513, -0.017], [0.0513, 0.4531, 0.0038], [-0.017, 0.0038, -0.2275]], "total_site_moment_bohr_magnetons": 183.5, "start_made_by": "relaxation in the learned potential PET-OMat", "start_angstrom": {"symbols": ["Co", "Co", "Co", "Co", "Co", "Co", "Co", "Co", "Co", "Co", "Co", "Co", "Co", "Co", "Co", "Co", "Co", "Co", "Co", "Co", "Co", "Co", "Co", "Co", "Co", "Co", "Co", "Co", "Co", "Co", "Co", "Co", "Co", "Co", "Co", "Co", "Co", "Co", "Co", "Co", "Co", "Co", "Co", "Co", "Co", "Co", "Co", "Co", "Co", "Co", "Co", "Co", "Co", "Co", "Co", "Co", "Co", "Co", "Co", "Co", "Co", "Co", "Co", "Co", "Co", "Co", "Co", "Co", "Co", "Co", "Co", "Co", "Co", "Co", "Co", "Co", "Co", "Co", "Co", "Co", "Co", "Ti", "Co", "Co", "Co", "Co", "Co", "Co", "Co", "Co", "Co", "Co", "Co", "Co", "Co", "Co"], "cell": [[3.5138, 5.555806, 0.0], [-7.0276, 5.555806, 0.0], [0.0, 1.111161, 18.178242]], "positions": [[-2.629689, 10.798912, 14.202687], [-0.881988, 6.892153, 14.557328], [-2.624731, 8.612771, 15.135614], [-4.411158, 4.70192, 15.71366], [-6.142941, 6.423233, 16.311515], [-0.882478, 8.055881, 16.788718], [-2.633992, 9.73089, 17.381386], [-4.392786, 5.844783, 17.923385], [-2.63508, 6.411911, 0.319298], [-0.878334, 8.076106, 0.857754], [-2.636145, 9.748398, 1.432503], [-0.878531, 5.834332, 1.923853], [-2.635529, 7.559415, 2.538273], [-0.87962, 9.191518, 3.088041], [-6.150373, 5.321062, 3.630877], [-0.879777, 7.0059, 4.013072], [-2.655441, 7.448761, 13.095702], [-0.850739, 9.207668, 13.093451], [-2.628786, 10.808377, 11.989428], [-0.881789, 6.903956, 11.627629], [-2.624368, 8.61833, 11.057631], [-4.411058, 4.702741, 10.488439], [-2.637405, 6.432668, 9.877567], [-0.882887, 8.06534, 9.399165], [-2.633119, 9.737866, 8.796921], [-4.392009, 5.829436, 8.306327], [-2.634827, 7.557861, 7.678626], [-0.877424, 9.184091, 7.14465], [-6.151184, 5.313468, 6.604632], [-0.874728, 6.995963, 6.220489], [-2.636303, 8.581105, 5.120331], [-4.393575, 4.825526, 5.116604], [0.943238, 5.272405, 14.214645], [-4.409427, 6.954609, 14.605596], [0.901916, 3.07683, 15.153645], [-4.366494, 10.254668, 15.711118], [0.873285, 6.421786, 16.310296], [-4.388024, 8.066319, 16.805287], [0.878728, 4.182276, 17.368819], [2.63617, 5.848848, 17.916872], [-6.151071, 6.417989, 0.315278], [-4.393846, 8.081487, 0.862372], [0.878402, 4.191758, 1.430458], [-4.394067, 5.836898, 1.925359], [0.87684, 2.004467, 2.54063], [-4.392716, 9.192151, 3.088625], [0.876026, 5.319509, 3.628643], [-4.392046, 7.007042, 4.012443], [-6.163181, 7.415382, 13.094987], [-4.42661, 9.228403, 13.092984], [0.942063, 5.281796, 11.975854], [-4.409031, 6.964913, 11.579789], [0.901178, 3.082737, 11.040059], [-4.365906, 10.254714, 10.491925], [-6.14253, 6.433337, 9.875864], [-4.387695, 8.076801, 9.382029], [0.87921, 4.188733, 8.810515], [2.636469, 5.833522, 8.314658], [0.876226, 2.007469, 7.685357], [-4.393282, 9.188946, 7.141132], [0.877766, 5.311157, 6.608077], [-4.394776, 6.999838, 6.218726], [0.87689, 3.025093, 5.117618], [2.632831, 4.827508, 5.115025], [-2.703985, 5.274623, 14.2111], [2.654285, 6.937128, 14.631392], [-2.668346, 3.063204, 15.144138], [-0.885144, 4.716063, 15.696707], [-2.63761, 6.422433, 16.308833], [-0.879771, 2.521378, 16.78857], [-2.639287, 4.178788, 17.367182], [-0.881455, 5.841063, 17.917122], [0.878267, 6.415469, 0.313348], [-0.880348, 2.523945, 0.859005], [-2.637236, 4.189433, 1.431518], [2.634109, 5.836297, 1.924609], [0.876616, 7.558165, 2.539186], [-0.879935, 3.635725, 3.086788], [-2.636658, 5.319681, 3.629386], [-0.880192, 1.451393, 4.013189], [0.910107, 7.418995, 13.095455], [-0.876086, 3.799024, 13.094709], [-2.702095, 5.284984, 11.978803], [2.653649, 6.946768, 11.554794], [-2.667346, 3.069344, 11.049734], [-0.885069, 4.717239, 10.506154], [0.872792, 6.432006, 9.877107], [-0.879841, 2.532177, 9.399279], [-2.639296, 4.185412, 8.81137], [-0.881928, 5.824966, 8.312624], [0.878703, 7.56089, 7.688336], [-0.880301, 3.631935, 7.144864], [-2.637223, 5.310269, 6.604913], [-0.880511, 1.442714, 6.220658], [-2.636403, 3.02457, 5.117982], [-0.879237, 4.824988, 5.11641]]}, "relaxed_by_dft_angstrom": {"symbols": ["Co", "Co", "Co", "Co", "Co", "Co", "Co", "Co", "Co", "Co", "Co", "Co", "Co", "Co", "Co", "Co", "Co", "Co", "Co", "Co", "Co", "Co", "Co", "Co", "Co", "Co", "Co", "Co", "Co", "Co", "Co", "Co", "Co", "Co", "Co", "Co", "Co", "Co", "Co", "Co", "Co", "Co", "Co", "Co", "Co", "Co", "Co", "Co", "Co", "Co", "Co", "Co", "Co", "Co", "Co", "Co", "Co", "Co", "Co", "Co", "Co", "Co", "Co", "Co", "Co", "Co", "Co", "Co", "Co", "Co", "Co", "Co", "Co", "Co", "Co", "Co", "Co", "Co", "Co", "Co", "Co", "Ti", "Co", "Co", "Co", "Co", "Co", "Co", "Co", "Co", "Co", "Co", "Co", "Co", "Co", "Co"], "cell": [[3.5138, 5.555806, 0.0], [-7.0276, 5.555806, 0.0], [0.0, 1.111161, 18.178242]], "positions": [[-2.627102, 10.795627, 14.203981], [-0.885206, 6.914457, 14.568993], [-2.626693, 8.618216, 15.146028], [-4.404819, 4.699731, 15.70821], [-6.143186, 6.421789, 16.312592], [-0.883803, 8.059303, 16.799887], [-2.633353, 9.731902, 17.383759], [-4.391789, 5.843556, 17.922231], [-2.635062, 6.41334, 0.321976], [-0.877101, 8.077924, 0.861157], [-2.63651, 9.747591, 1.434201], [-0.877255, 5.834235, 1.924918], [-2.634992, 7.55821, 2.540578], [-0.880145, 9.192052, 3.09011], [-6.150025, 5.320026, 3.630491], [-0.879212, 7.006427, 4.012879], [-2.664436, 7.464208, 13.096226], [-0.835826, 9.214266, 13.092475], [-2.62675, 10.804953, 11.987117], [-0.885018, 6.922792, 11.619747], [-2.626072, 8.622941, 11.047018], [-4.405107, 4.699209, 10.492118], [-2.636915, 6.429562, 9.874911], [-0.884468, 8.067983, 9.387945], [-2.633487, 9.738297, 8.792825], [-4.390678, 5.828897, 8.306822], [-2.634081, 7.558295, 7.674564], [-0.876555, 9.187651, 7.141711], [-6.151793, 5.312417, 6.603986], [-0.872639, 6.999731, 6.219304], [-2.635206, 8.582445, 5.120253], [-4.393375, 4.830006, 5.115991], [0.939331, 5.275318, 14.215135], [-4.405667, 6.964411, 14.615998], [0.899094, 3.075802, 15.153383], [-4.373326, 10.252173, 15.707833], [0.87438, 6.421931, 16.30591], [-4.387498, 8.067018, 16.815058], [0.877276, 4.181205, 17.369418], [2.635689, 5.847493, 17.915833], [-6.152307, 6.417412, 0.316798], [-4.394363, 8.081815, 0.864236], [0.877677, 4.19047, 1.431853], [-4.394563, 5.835972, 1.92585], [0.876733, 2.003166, 2.542616], [-4.392936, 9.191703, 3.089743], [0.876408, 5.316951, 3.627577], [-4.391279, 7.007958, 4.012344], [-6.135653, 7.406589, 13.094947], [-4.433614, 9.236615, 13.091711], [0.937941, 5.282075, 11.975219], [-4.404526, 6.972337, 11.570648], [0.897618, 3.079516, 11.039035], [-4.372703, 10.250127, 10.49368], [-6.143621, 6.430325, 9.874395], [-4.387182, 8.074609, 9.372243], [0.87653, 4.186187, 8.809897], [2.634347, 5.832011, 8.314721], [0.873677, 2.006699, 7.683098], [-4.39429, 9.18959, 7.138883], [0.878512, 5.308704, 6.608852], [-4.397492, 7.001314, 6.21862], [0.875787, 3.02474, 5.11397], [2.632856, 4.829141, 5.114023], [-2.704507, 5.28852, 14.209772], [2.656428, 6.932163, 14.622273], [-2.666188, 3.064737, 15.147567], [-0.885031, 4.72318, 15.694283], [-2.637779, 6.421221, 16.312271], [-0.87911, 2.520264, 16.788717], [-2.637431, 4.17763, 17.370477], [-0.880659, 5.8424, 17.917833], [0.879626, 6.413425, 0.314289], [-0.879807, 2.523638, 0.860893], [-2.63596, 4.190435, 1.432733], [2.633861, 5.835483, 1.924127], [0.876998, 7.557983, 2.540604], [-0.879326, 3.634757, 3.090247], [-2.635422, 5.317076, 3.63002], [-0.881735, 1.450647, 4.012537], [0.896162, 7.409546, 13.095989], [-0.882976, 3.719387, 13.098406], [-2.703453, 5.296964, 11.98091], [2.655178, 6.938256, 11.566345], [-2.665527, 3.069639, 11.04462], [-0.885958, 4.724131, 10.505501], [0.873096, 6.429747, 9.881807], [-0.879866, 2.528981, 9.400128], [-2.637518, 4.184103, 8.807605], [-0.881252, 5.826757, 8.310327], [0.879155, 7.55911, 7.686715], [-0.881909, 3.631739, 7.142692], [-2.635897, 5.313003, 6.604439], [-0.8823, 1.443003, 6.219758], [-2.636381, 3.026641, 5.116034], [-0.877721, 4.828822, 5.117059]]}}, {"cell": "clean Σ5(100) twist boundary", "dft_version": "0.2.0", "k_mesh": [4, 4, 2], "energy_eV": -513145.8008726877, "stress_GPa": [[2.1205, -0.0032, 0.052], [-0.0032, 2.1253, -0.1039], [0.052, -0.1039, 0.7762]], "total_site_moment_bohr_magnetons": 195.7, "start_made_by": "relaxation in the learned potential PET-OMat", "start_angstrom": {"symbols": ["Co", "Co", "Co", "Co", "Co", "Co", "Co", "Co", "Co", "Co", "Co", "Co", "Co", "Co", "Co", "Co", "Co", "Co", "Co", "Co", "Co", "Co", "Co", "Co", "Co", "Co", "Co", "Co", "Co", "Co", "Co", "Co", "Co", "Co", "Co", "Co", "Co", "Co", "Co", "Co", "Co", "Co", "Co", "Co", "Co", "Co", "Co", "Co", "Co", "Co", "Co", "Co", "Co", "Co", "Co", "Co", "Co", "Co", "Co", "Co", "Co", "Co", "Co", "Co", "Co", "Co", "Co", "Co", "Co", "Co", "Co", "Co", "Co", "Co", "Co", "Co", "Co", "Co", "Co", "Co", "Co", "Co", "Co", "Co", "Co", "Co", "Co", "Co", "Co", "Co", "Co", "Co", "Co", "Co", "Co", "Co", "Co", "Co", "Co", "Co"], "cell": [[7.453895, -2.484632, 0.0], [2.484632, 7.453895, 0.0], [0.041411, -0.082821, 18.012229]], "positions": [[7.555285, 2.411191, 14.566749], [2.457577, 2.412761, 14.564645], [2.53662, 4.83325, 14.547994], [4.999454, 2.428413, 14.39701], [7.508661, -0.006897, 14.579157], [8.761604, 3.664341, 16.238944], [3.777966, 3.635213, 16.248772], [6.243269, 1.19243, 16.242713], [1.264661, 1.160509, 16.253542], [1.291151, 3.660859, 16.351185], [2.486001, 7.464932, 0.010518], [7.440442, 0.000803, 0.009139], [7.444361, 2.511895, 0.010707], [2.500426, 2.479785, 0.010321], [2.503322, 4.995065, 0.011922], [1.223394, 1.243916, 1.786878], [1.245772, 3.738006, 1.681547], [8.720062, 3.747938, 1.788441], [3.739682, 3.717143, 1.787354], [6.204811, 1.275381, 1.787699], [2.422438, 2.496818, 3.469056], [2.486878, 4.914631, 3.468794], [2.488417, 7.46432, 3.637353], [7.458682, 0.075435, 3.467399], [7.521989, 2.493816, 3.467871], [2.769241, 5.7717, 12.472725], [7.165768, -0.792041, 12.474829], [6.664953, 2.788164, 12.49148], [8.703415, 1.23207, 12.642464], [3.291428, 2.215989, 12.460317], [6.980185, 1.015601, 10.80053], [1.482067, 2.015431, 10.790702], [8.460918, 2.968712, 10.796761], [2.963584, 3.974241, 10.785932], [7.464391, -2.47404, 10.688289], [8.698516, 1.25148, 9.016727], [3.215246, 2.239615, 9.018106], [2.741839, 5.705359, 9.016538], [7.203685, -0.715155, 9.016925], [6.733015, 2.747258, 9.015323], [2.964139, 3.974005, 7.240367], [4.972838, 2.495453, 7.345698], [6.980726, 1.01503, 7.238804], [1.48323, 2.018467, 7.239891], [8.462793, 2.970995, 7.239546], [7.170519, -0.787765, 5.558189], [6.658802, 2.782363, 5.558451], [8.699477, 1.253781, 5.389892], [3.285895, 2.209428, 5.559846], [2.773953, 5.778308, 5.559375], [2.586021, -0.073441, 14.566749], [7.426841, 4.897393, 14.564645], [5.021252, -0.136013, 14.547994], [2.514822, 7.397676, 14.39701], [5.024029, 4.962367, 14.579157], [3.792341, 1.17971, 16.238944], [6.262598, -1.33405, 16.248772], [3.758637, 6.161694, 16.242713], [6.233924, 3.645141, 16.253542], [6.260415, 6.145491, 16.351185], [4.970633, 2.495669, 0.010518], [4.95581, 4.970066, 0.009139], [2.475097, 0.027263, 0.010707], [7.469689, 4.964416, 0.010321], [4.987954, 0.025801, 0.011922], [6.192657, 3.728548, 1.786878], [6.215035, 6.222638, 1.681547], [3.750799, 1.263307, 1.788441], [6.224313, -1.25212, 1.787354], [3.720179, 6.244645, 1.787699], [7.391701, 4.98145, 3.469056], [4.97151, -0.054632, 3.468794], [4.973049, 2.495057, 3.637353], [4.97405, 5.044698, 3.467399], [2.552725, 0.009185, 3.467871], [5.253872, 0.802436, 12.472725], [4.681136, 4.177223, 12.474829], [1.69569, 0.303532, 12.49148], [3.734152, -1.252562, 12.642464], [8.260691, 4.700621, 12.460317], [4.495553, 5.984865, 10.80053], [6.451331, 4.500063, 10.790702], [3.491655, 0.48408, 10.796761], [5.448216, -0.995022, 10.785932], [4.979759, 2.495223, 10.688289], [3.729253, -1.233151, 9.016727], [8.184509, 4.724247, 9.018106], [5.226471, 0.736095, 9.016538], [4.719053, 4.254109, 9.016925], [1.763752, 0.262626, 9.015323], [5.448771, -0.995259, 7.240367], [7.45747, -2.473811, 7.345698], [4.496095, 5.984294, 7.238804], [6.452494, 4.503098, 7.239891], [3.49353, 0.486364, 7.239546], [4.685887, 4.181498, 5.558189], [1.689539, 0.297731, 5.558451], [3.730213, -1.230851, 5.389892], [8.255159, 4.69406, 5.559846], [5.258585, 0.809045, 5.559375]]}, "relaxed_by_dft_angstrom": {"symbols": ["Co", "Co", "Co", "Co", "Co", "Co", "Co", "Co", "Co", "Co", "Co", "Co", "Co", "Co", "Co", "Co", "Co", "Co", "Co", "Co", "Co", "Co", "Co", "Co", "Co", "Co", "Co", "Co", "Co", "Co", "Co", "Co", "Co", "Co", "Co", "Co", "Co", "Co", "Co", "Co", "Co", "Co", "Co", "Co", "Co", "Co", "Co", "Co", "Co", "Co", "Co", "Co", "Co", "Co", "Co", "Co", "Co", "Co", "Co", "Co", "Co", "Co", "Co", "Co", "Co", "Co", "Co", "Co", "Co", "Co", "Co", "Co", "Co", "Co", "Co", "Co", "Co", "Co", "Co", "Co", "Co", "Co", "Co", "Co", "Co", "Co", "Co", "Co", "Co", "Co", "Co", "Co", "Co", "Co", "Co", "Co", "Co", "Co", "Co", "Co"], "cell": [[7.453895, -2.484632, 0.0], [2.484632, 7.453895, 0.0], [0.041411, -0.082821, 18.012229]], "positions": [[7.574829, 2.418711, 14.557733], [2.432145, 2.408647, 14.555177], [2.541164, 4.8124, 14.54188], [4.997622, 2.438359, 14.390403], [7.501468, 0.018266, 14.568661], [8.760157, 3.667073, 16.238679], [3.775393, 3.638, 16.252567], [6.242209, 1.196888, 16.241998], [1.262055, 1.164891, 16.256473], [1.288668, 3.663792, 16.35432], [2.48478, 7.466717, 0.010639], [7.432556, 0.006865, 0.010212], [7.447611, 2.520779, 0.010316], [2.496038, 2.474037, 0.010935], [2.510206, 4.99364, 0.011153], [1.222444, 1.245851, 1.785334], [1.245297, 3.739597, 1.678866], [8.720533, 3.748169, 1.787261], [3.738557, 3.717602, 1.785328], [6.205424, 1.27712, 1.787202], [2.399749, 2.491655, 3.476951], [2.492056, 4.89271, 3.477289], [2.486952, 7.46588, 3.64385], [7.45224, 0.099365, 3.477366], [7.544876, 2.500732, 3.477572], [2.786984, 5.782823, 12.481741], [7.147217, -0.809918, 12.484297], [6.650999, 2.804309, 12.497594], [8.710272, 1.224636, 12.649071], [3.307243, 2.195138, 12.470813], [6.981502, 1.012804, 10.800795], [1.482753, 2.0117, 10.786907], [8.463848, 2.965188, 10.797476], [2.965526, 3.969527, 10.783001], [7.465246, -2.477787, 10.685154], [8.699212, 1.249433, 9.016606], [3.215365, 2.22967, 9.017033], [2.750897, 5.702629, 9.016929], [7.196454, -0.715217, 9.016311], [6.736006, 2.75362, 9.016092], [2.965117, 3.972084, 7.241911], [4.973826, 2.494118, 7.348379], [6.981194, 1.015268, 7.239984], [1.482923, 2.017292, 7.241917], [8.464552, 2.970443, 7.240043], [7.152775, -0.802818, 5.550295], [6.644372, 2.799658, 5.549956], [8.699845, 1.251672, 5.383395], [3.301175, 2.189917, 5.549879], [2.793218, 5.792469, 5.549673], [2.605566, -0.06592, 14.557733], [7.401409, 4.893279, 14.555177], [5.025795, -0.156864, 14.54188], [2.51299, 7.407622, 14.390403], [5.016837, 4.987529, 14.568661], [3.790894, 1.182442, 16.238679], [6.260024, -1.331263, 16.252567], [3.757577, 6.166151, 16.241998], [6.231318, 3.649522, 16.256473], [6.257931, 6.148423, 16.35432], [4.969412, 2.497453, 0.010639], [4.947925, 4.976129, 0.010212], [2.478348, 0.036147, 0.010316], [7.465301, 4.958669, 0.010935], [4.994838, 0.024376, 0.011153], [6.191707, 3.730483, 1.785334], [6.21456, 6.224229, 1.678866], [3.751269, 1.263538, 1.787261], [6.223189, -1.251661, 1.785328], [3.720792, 6.246383, 1.787202], [7.369012, 4.976286, 3.476951], [4.976688, -0.076554, 3.477289], [4.971583, 2.496616, 3.64385], [4.967609, 5.068629, 3.477366], [2.575613, 0.016101, 3.477572], [5.271616, 0.813559, 12.481741], [4.662586, 4.159346, 12.484297], [1.681735, 0.319677, 12.497594], [3.741009, -1.259995, 12.649071], [8.276506, 4.679769, 12.470813], [4.49687, 5.982068, 10.800795], [6.452016, 4.496331, 10.786907], [3.494584, 0.480557, 10.797476], [5.450158, -0.999736, 10.783001], [4.980614, 2.491477, 10.685154], [3.729948, -1.235199, 9.016606], [8.184628, 4.714302, 9.017033], [5.235528, 0.733366, 9.016929], [4.711823, 4.254047, 9.016311], [1.766742, 0.268989, 9.016092], [5.449749, -0.99718, 7.241911], [7.458458, -2.475146, 7.348379], [4.496562, 5.984532, 7.239984], [6.452186, 4.501924, 7.241917], [3.495288, 0.485811, 7.240043], [4.668143, 4.166445, 5.550295], [1.675108, 0.315026, 5.549956], [3.730581, -1.232959, 5.383395], [8.270438, 4.674549, 5.549879], [5.27785, 0.823206, 5.549673]]}}, {"cell": "Σ5(100) twist boundary with one Ti", "site": "in place of one Co, with the grains slid, 12 neighbours at 2.60–2.67 Å and the next at 3.37, -0.8 µB", "energy_from_the_grain_eV": -0.445, "dft_version": "0.2.0", "k_mesh": [4, 4, 2], "energy_eV": -510519.4012477006, "stress_GPa": [[1.5099, -0.0023, 0.0449], [-0.0023, 1.5126, -0.0934], [0.0449, -0.0934, -0.1735]], "total_site_moment_bohr_magnetons": 191.94, "start_made_by": "relaxation in the learned potential PET-OMat", "start_angstrom": {"symbols": ["Co", "Co", "Co", "Co", "Co", "Co", "Co", "Co", "Co", "Co", "Co", "Co", "Co", "Co", "Co", "Co", "Co", "Co", "Co", "Co", "Co", "Co", "Co", "Co", "Co", "Co", "Co", "Co", "Co", "Co", "Co", "Co", "Co", "Co", "Co", "Co", "Co", "Co", "Co", "Co", "Co", "Co", "Co", "Co", "Co", "Co", "Ti", "Co", "Co", "Co", "Co", "Co", "Co", "Co", "Co", "Co", "Co", "Co", "Co", "Co", "Co", "Co", "Co", "Co", "Co", "Co", "Co", "Co", "Co", "Co", "Co", "Co", "Co", "Co", "Co", "Co", "Co", "Co", "Co", "Co", "Co", "Co", "Co", "Co", "Co", "Co", "Co", "Co", "Co", "Co", "Co", "Co", "Co", "Co", "Co", "Co", "Co", "Co", "Co", "Co"], "cell": [[7.453895, -2.484632, 0.0], [2.484632, 7.453895, 0.0], [0.041411, -0.082821, 18.012229]], "positions": [[7.692148, 1.922498, 14.558572], [2.760114, 1.846144, 14.543906], [2.766687, 4.397441, 14.397157], [5.271255, 1.991895, 14.577987], [7.795531, -0.546237, 14.564373], [8.991419, 3.141271, 16.250815], [4.00427, 3.182357, 16.248958], [6.480447, 0.669478, 16.256408], [1.536967, 0.68358, 16.354496], [1.551803, 3.172889, 16.24309], [2.716173, 6.962045, 0.001771], [7.685638, -0.462748, 0.004571], [7.71744, 1.995427, 0.012865], [2.746205, 2.006352, 0.005921], [2.739132, 4.482361, 0.005089], [1.491761, 0.758136, 1.675769], [1.5098, 3.246431, 1.774085], [8.963618, 3.222383, 1.778142], [3.95758, 3.262155, 1.776638], [6.441183, 0.741364, 1.776781], [2.697501, 1.93984, 3.473667], [2.740036, 4.463677, 3.631802], [2.747671, 7.023707, 3.470355], [7.750299, -0.478348, 3.473026], [7.694088, 1.992264, 3.455303], [2.46383, 6.18212, 12.49327], [6.897811, -0.20138, 12.512818], [6.454107, 3.24147, 12.654246], [8.517442, 1.719966, 12.474294], [3.038621, 2.775509, 12.494599], [6.704741, 1.523173, 10.79974], [1.259097, 2.473274, 10.812513], [8.185945, 3.481954, 10.796531], [2.749062, 4.484534, 10.704458], [7.233773, -1.962521, 10.816185], [8.446858, 1.743698, 9.035835], [2.99507, 2.715717, 9.033399], [2.493204, 6.250971, 9.035574], [6.98242, -0.225507, 9.032705], [6.468091, 3.253043, 9.024331], [2.741461, 4.487515, 7.359459], [4.724931, 3.000735, 7.297622], [6.713538, 1.504585, 7.298639], [1.288953, 2.475016, 7.256158], [8.210733, 3.491816, 7.297235], [6.906694, -0.121028, 5.545599], [6.450805, 3.264482, 5.365978], [8.580161, 1.65522, 5.53616], [3.12743, 2.769893, 5.544063], [2.388087, 6.203566, 5.546896], [2.723553, -0.563232, 14.560415], [7.727873, 4.330497, 14.542172], [5.251183, -0.571782, 14.397258], [2.785583, 6.960515, 14.579921], [5.31156, 4.422121, 14.562456], [4.026406, 0.656945, 16.251054], [6.484749, -1.786982, 16.248609], [3.995985, 5.634481, 16.25613], [6.50583, 3.168272, 16.357062], [6.521112, 5.653658, 16.243617], [5.204812, 1.993406, 0.012045], [5.201419, 4.502457, 0.01472], [2.749001, -0.493229, 0.003238], [7.711414, 4.490056, 0.01556], [5.223955, -0.48693, 0.005317], [6.461321, 3.242765, 1.713175], [6.479676, 5.745323, 1.778377], [3.980101, 0.738548, 1.774292], [6.4566, -1.707516, 1.772178], [3.956857, 5.724534, 1.772727], [7.693142, 4.44648, 3.451729], [5.225016, -0.50642, 3.630846], [5.206098, 2.032591, 3.449116], [5.243993, 4.517392, 3.451687], [2.702111, -0.465867, 3.476404], [4.95115, 1.213647, 12.491331], [4.413869, 4.764541, 12.51096], [1.485036, 0.756902, 12.659214], [3.549108, -0.767998, 12.476261], [8.005074, 5.259376, 12.492928], [4.218823, 6.492649, 10.808908], [6.227004, 4.958407, 10.803409], [3.216007, 0.995877, 10.805602], [5.233604, -0.484459, 10.704553], [4.748532, 3.005307, 10.806908], [3.462557, -0.738327, 9.036285], [7.966522, 5.215258, 9.03307], [4.975481, 1.266846, 9.034538], [4.483127, 4.745933, 9.031648], [1.498763, 0.768344, 9.038359], [5.22595, -0.481799, 7.359433], [7.23752, -1.932057, 7.256861], [4.191377, 6.502393, 7.256804], [6.221694, 4.988948, 7.297185], [3.212864, 0.970188, 7.255263], [4.334635, 4.825871, 5.530954], [1.480665, 0.7808, 5.379328], [3.524245, -0.852057, 5.550411], [8.07395, 5.341475, 5.528941], [4.895718, 1.147491, 5.531854]]}, "relaxed_by_dft_angstrom": {"symbols": ["Co", "Co", "Co", "Co", "Co", "Co", "Co", "Co", "Co", "Co", "Co", "Co", "Co", "Co", "Co", "Co", "Co", "Co", "Co", "Co", "Co", "Co", "Co", "Co", "Co", "Co", "Co", "Co", "Co", "Co", "Co", "Co", "Co", "Co", "Co", "Co", "Co", "Co", "Co", "Co", "Co", "Co", "Co", "Co", "Co", "Co", "Ti", "Co", "Co", "Co", "Co", "Co", "Co", "Co", "Co", "Co", "Co", "Co", "Co", "Co", "Co", "Co", "Co", "Co", "Co", "Co", "Co", "Co", "Co", "Co", "Co", "Co", "Co", "Co", "Co", "Co", "Co", "Co", "Co", "Co", "Co", "Co", "Co", "Co", "Co", "Co", "Co", "Co", "Co", "Co", "Co", "Co", "Co", "Co", "Co", "Co", "Co", "Co", "Co", "Co"], "cell": [[7.453895, -2.484632, 0.0], [2.484632, 7.453895, 0.0], [0.041411, -0.082821, 18.012229]], "positions": [[7.65129, 1.918955, 14.559144], [2.786185, 1.841724, 14.550058], [2.761789, 4.425777, 14.393329], [5.26108, 2.009805, 14.574354], [7.818229, -0.555593, 14.567803], [8.988519, 3.148398, 16.250492], [4.003874, 3.189403, 16.245793], [6.477158, 0.676078, 16.255775], [1.533549, 0.687742, 16.349278], [1.550633, 3.179251, 16.241686], [2.709841, 6.972305, 0.001126], [7.694879, -0.456109, 0.001557], [7.706625, 1.989007, 0.010082], [2.752337, 2.01604, 0.00298], [2.72942, 4.492975, 0.005071], [1.489064, 0.764068, 1.676911], [1.51048, 3.249927, 1.769519], [8.957964, 3.230369, 1.773529], [3.959874, 3.269328, 1.772129], [6.438509, 0.75097, 1.772629], [2.728289, 1.939302, 3.470651], [2.735221, 4.489177, 3.626108], [2.731826, 7.044073, 3.473999], [7.769635, -0.480647, 3.471524], [7.65948, 1.993198, 3.447244], [2.433775, 6.150284, 12.494742], [6.907192, -0.178844, 12.506704], [6.47308, 3.218875, 12.660472], [8.526763, 1.698466, 12.479551], [3.040962, 2.800525, 12.490502], [6.706033, 1.51602, 10.800027], [1.263969, 2.467857, 10.813135], [8.18835, 3.473363, 10.796675], [2.749249, 4.479622, 10.707129], [7.236537, -1.968077, 10.815674], [8.448739, 1.733523, 9.037919], [2.998345, 2.718045, 9.042715], [2.487421, 6.243985, 9.042072], [6.992662, -0.23408, 9.04137], [6.468994, 3.237157, 9.02953], [2.742093, 4.480823, 7.355721], [4.726895, 2.988034, 7.304396], [6.721177, 1.496577, 7.304589], [1.279965, 2.47037, 7.258907], [8.212592, 3.489605, 7.303725], [6.911793, -0.098699, 5.551198], [6.468624, 3.241861, 5.389673], [8.588457, 1.63085, 5.531323], [3.133069, 2.796931, 5.547463], [2.355672, 6.16756, 5.550079], [2.6801, -0.569033, 14.559672], [7.752259, 4.328005, 14.549515], [5.245856, -0.543618, 14.393297], [2.773017, 6.980588, 14.57528], [5.332274, 4.410551, 14.566845], [4.02268, 0.662987, 16.250758], [6.484894, -1.778964, 16.246399], [3.991642, 5.641744, 16.256243], [6.502706, 3.172461, 16.352754], [6.518935, 5.660451, 16.241283], [5.197036, 2.003639, 0.009023], [5.210739, 4.510419, 0.009575], [2.737901, -0.498266, 0.002134], [7.718841, 4.500098, 0.01088], [5.213791, -0.476212, 0.004993], [6.458309, 3.248516, 1.705365], [6.477286, 5.748937, 1.772719], [3.974491, 0.74374, 1.770592], [6.458665, -1.698049, 1.768776], [3.952238, 5.73412, 1.76999], [7.712388, 4.449209, 3.444574], [5.219848, -0.480448, 3.626215], [5.201875, 2.050234, 3.449023], [5.260868, 4.503278, 3.446966], [2.664507, -0.476215, 3.473429], [4.918511, 1.181633, 12.493252], [4.423246, 4.790222, 12.505258], [1.503639, 0.734482, 12.66084], [3.557994, -0.786664, 12.481037], [8.009778, 5.284627, 12.489256], [4.220327, 6.486445, 10.806068], [6.232259, 4.954, 10.80712], [3.217721, 0.987455, 10.802503], [5.234001, -0.489659, 10.707104], [4.750698, 3.000335, 10.809722], [3.465884, -0.745032, 9.043135], [7.973741, 5.216207, 9.037196], [4.96568, 1.26133, 9.036541], [4.49441, 4.741469, 9.035463], [1.499646, 0.75216, 9.038017], [5.22685, -0.488292, 7.355634], [7.238589, -1.951712, 7.259822], [4.206891, 6.493662, 7.258597], [6.219674, 4.981942, 7.302955], [3.215337, 0.97541, 7.258512], [4.349274, 4.84685, 5.535452], [1.495917, 0.760223, 5.370434], [3.541189, -0.875991, 5.546677], [8.079082, 5.359965, 5.531607], [4.862612, 1.120426, 5.534402]]}}, {"cell": "Σ5(100) twist boundary with one Ti", "site": "in place of one Co, 0.1 Å from site 6, with like sites only 2.45 Å apart, 12 neighbours at 2.43–2.61 Å and the next at 3.43, -0.7 µB", "energy_from_the_grain_eV": 0.032, "dft_version": "0.2.0", "k_mesh": [4, 4, 2], "energy_eV": -510518.91970887966, "stress_GPa": [[1.4183, -0.0157, 0.0804], [-0.0157, 1.3934, 0.1482], [0.0804, 0.1482, -0.3137]], "total_site_moment_bohr_magnetons": 191.74, "start_made_by": "relaxation in the learned potential PET-OMat", "start_angstrom": {"symbols": ["Co", "Co", "Co", "Co", "Co", "Co", "Co", "Co", "Co", "Co", "Co", "Co", "Co", "Co", "Co", "Co", "Co", "Co", "Co", "Co", "Co", "Co", "Co", "Co", "Co", "Co", "Co", "Co", "Co", "Co", "Co", "Co", "Co", "Co", "Co", "Co", "Co", "Co", "Co", "Co", "Co", "Co", "Co", "Co", "Co", "Co", "Co", "Co", "Co", "Co", "Co", "Co", "Co", "Co", "Co", "Ti", "Co", "Co", "Co", "Co", "Co", "Co", "Co", "Co", "Co", "Co", "Co", "Co", "Co", "Co", "Co", "Co", "Co", "Co", "Co", "Co", "Co", "Co", "Co", "Co", "Co", "Co", "Co", "Co", "Co", "Co", "Co", "Co", "Co", "Co", "Co", "Co", "Co", "Co", "Co", "Co", "Co", "Co", "Co", "Co"], "cell": [[7.453895, -2.484632, 0.0], [2.484632, 7.453895, 0.0], [0.041411, -0.082821, 18.012229]], "positions": [[7.551924, 2.334125, 14.569752], [2.367428, 2.379611, 14.488669], [2.525405, 4.790432, 14.529186], [5.030477, 2.461561, 14.333304], [7.476146, -0.031991, 14.577392], [8.725994, 3.609007, 16.238064], [3.742484, 3.65556, 16.259009], [6.283875, 1.120742, 16.266104], [1.182516, 1.122072, 16.266044], [1.300716, 3.595558, 16.359837], [2.443011, 7.41836, 0.026178], [7.41101, -0.046891, 0.031013], [7.43595, 2.454398, 0.028254], [2.455547, 2.439976, 0.05486], [2.483312, 4.949092, 0.029351], [1.192669, 1.193591, 1.790704], [1.228538, 3.687778, 1.706577], [8.691495, 3.694471, 1.822665], [3.706928, 3.668433, 1.808577], [6.179521, 1.219856, 1.7972], [2.370671, 2.421268, 3.504466], [2.469157, 4.844254, 3.508769], [2.464606, 7.437803, 3.659109], [7.429928, 0.04861, 3.482509], [7.505889, 2.433188, 3.481408], [2.821168, 5.84236, 12.494295], [7.18118, -0.746354, 12.45801], [6.701227, 2.876094, 12.498961], [8.720799, 1.274376, 12.637596], [3.339298, 2.270753, 12.452511], [7.008501, 1.077341, 10.796265], [1.514471, 2.076465, 10.768767], [8.497389, 3.033901, 10.805255], [2.992784, 4.035645, 10.778292], [7.497067, -2.41802, 10.68712], [8.726286, 1.316243, 9.017708], [3.249453, 2.291964, 9.018289], [2.778648, 5.764858, 9.0179], [7.223451, -0.653947, 9.017703], [6.769771, 2.815998, 9.017228], [2.991828, 4.035862, 7.250081], [5.011127, 2.547942, 7.351948], [7.007356, 1.078215, 7.244311], [1.51329, 2.078212, 7.260554], [8.493541, 3.031133, 7.23258], [7.187699, -0.752239, 5.578985], [6.673776, 2.875363, 5.547362], [8.709961, 1.289271, 5.396342], [3.328801, 2.265367, 5.569607], [2.82902, 5.845529, 5.54398], [2.539395, -0.151387, 14.533339], [7.336631, 4.763957, 14.530103], [5.064107, -0.306283, 14.450891], [2.458514, 7.403584, 14.389516], [4.979808, 4.945555, 14.574797], [3.786492, 1.126592, 16.203905], [6.197496, -1.384417, 16.270011], [3.73273, 6.145522, 16.25742], [6.182559, 3.556462, 16.287945], [6.230353, 6.027701, 16.350809], [4.961479, 2.460541, 0.06064], [4.917101, 4.923343, 0.035021], [2.432209, -0.039744, 0.049412], [7.43047, 4.886597, 0.030421], [4.987319, -0.065635, 0.058547], [6.168119, 3.675572, 1.800228], [6.193604, 6.161689, 1.700006], [3.722421, 1.206393, 1.787313], [6.191865, -1.311392, 1.811427], [3.684664, 6.195383, 1.801925], [7.336268, 4.910655, 3.515594], [4.95065, -0.119702, 3.495912], [4.943777, 2.466719, 3.649615], [4.94217, 5.022599, 3.482023], [2.541977, -0.0443, 3.471552], [5.302159, 0.87117, 12.490485], [4.699648, 4.222567, 12.453983], [1.708544, 0.404487, 12.498881], [3.737795, -1.219458, 12.631636], [8.296741, 4.76684, 12.460912], [4.517273, 6.049231, 10.792086], [6.482907, 4.558515, 10.770475], [3.522549, 0.543796, 10.805034], [5.474282, -0.93289, 10.775739], [5.020304, 2.551285, 10.685273], [3.755314, -1.168456, 9.01772], [8.21771, 4.777664, 9.017316], [5.262803, 0.795457, 9.018207], [4.738977, 4.314189, 9.017695], [1.798204, 0.332677, 9.017522], [5.474812, -0.931802, 7.249714], [7.496067, -2.419832, 7.35348], [4.523397, 6.048268, 7.244131], [6.481328, 4.563638, 7.261354], [3.524486, 0.548384, 7.232366], [4.703654, 4.217913, 5.577252], [1.706585, 0.389282, 5.543455], [3.740381, -1.190545, 5.394897], [8.298061, 4.749152, 5.574856], [5.314943, 0.875019, 5.537495]]}, "relaxed_by_dft_angstrom": {"symbols": ["Co", "Co", "Co", "Co", "Co", "Co", "Co", "Co", "Co", "Co", "Co", "Co", "Co", "Co", "Co", "Co", "Co", "Co", "Co", "Co", "Co", "Co", "Co", "Co", "Co", "Co", "Co", "Co", "Co", "Co", "Co", "Co", "Co", "Co", "Co", "Co", "Co", "Co", "Co", "Co", "Co", "Co", "Co", "Co", "Co", "Co", "Co", "Co", "Co", "Co", "Co", "Co", "Co", "Co", "Co", "Ti", "Co", "Co", "Co", "Co", "Co", "Co", "Co", "Co", "Co", "Co", "Co", "Co", "Co", "Co", "Co", "Co", "Co", "Co", "Co", "Co", "Co", "Co", "Co", "Co", "Co", "Co", "Co", "Co", "Co", "Co", "Co", "Co", "Co", "Co", "Co", "Co", "Co", "Co", "Co", "Co", "Co", "Co", "Co", "Co"], "cell": [[7.453895, -2.484632, 0.0], [2.484632, 7.453895, 0.0], [0.041411, -0.082821, 18.012229]], "positions": [[7.550695, 2.335361, 14.574433], [2.357339, 2.381586, 14.478763], [2.52388, 4.803209, 14.530582], [5.020603, 2.465785, 14.324035], [7.46676, -0.032498, 14.584982], [8.730086, 3.617176, 16.236754], [3.752566, 3.66592, 16.252992], [6.283698, 1.13663, 16.271754], [1.182936, 1.130767, 16.273828], [1.306075, 3.604077, 16.360315], [2.446996, 7.429886, 0.027562], [7.415442, -0.039124, 0.035341], [7.436307, 2.461223, 0.030988], [2.460018, 2.45226, 0.059825], [2.48627, 4.956139, 0.031691], [1.195085, 1.206644, 1.79471], [1.227393, 3.699106, 1.710618], [8.69686, 3.704541, 1.826041], [3.712479, 3.679184, 1.810687], [6.18357, 1.230351, 1.795198], [2.376841, 2.434426, 3.505004], [2.474889, 4.862865, 3.50596], [2.474603, 7.450679, 3.665876], [7.429912, 0.059813, 3.48984], [7.512147, 2.444488, 3.483359], [2.813672, 5.830519, 12.483376], [7.184696, -0.744624, 12.461248], [6.704011, 2.87146, 12.499959], [8.720185, 1.268204, 12.62573], [3.334487, 2.263696, 12.445443], [7.007028, 1.068701, 10.791925], [1.511154, 2.067375, 10.762141], [8.493306, 3.026771, 10.802937], [2.98877, 4.025369, 10.770932], [7.493659, -2.424451, 10.682569], [8.722406, 1.304935, 9.014598], [3.249652, 2.282267, 9.016732], [2.77267, 5.755852, 9.015353], [7.222689, -0.663692, 9.014054], [6.767065, 2.804747, 9.015073], [2.98865, 4.02355, 7.251152], [5.005774, 2.538391, 7.350618], [7.003301, 1.066901, 7.244487], [1.510484, 2.067343, 7.260416], [8.488949, 3.020422, 7.231565], [7.18802, -0.757547, 5.579546], [6.672568, 2.860393, 5.552421], [8.709073, 1.277582, 5.396813], [3.323358, 2.256435, 5.572733], [2.818614, 5.830841, 5.553469], [2.545171, -0.140561, 14.534207], [7.348222, 4.77219, 14.530007], [5.051427, -0.278163, 14.452314], [2.476261, 7.40084, 14.389151], [4.988217, 4.958246, 14.571193], [3.781643, 1.134913, 16.194296], [6.199586, -1.376027, 16.27118], [3.734957, 6.152219, 16.263567], [6.193176, 3.5671, 16.290767], [6.234159, 6.03576, 16.360965], [4.965294, 2.47358, 0.063764], [4.922709, 4.927689, 0.038216], [2.431403, -0.034272, 0.054108], [7.438379, 4.898915, 0.035974], [4.9836, -0.05236, 0.060525], [6.170521, 3.686763, 1.802752], [6.194503, 6.170678, 1.699837], [3.725345, 1.218023, 1.79418], [6.198917, -1.297572, 1.815052], [3.692026, 6.203228, 1.806246], [7.344272, 4.921902, 3.51205], [4.954139, -0.104822, 3.49303], [4.956651, 2.47756, 3.656537], [4.946927, 5.029626, 3.488412], [2.543458, -0.035603, 3.475857], [5.298854, 0.854319, 12.473032], [4.696699, 4.217609, 12.457228], [1.707499, 0.395512, 12.492664], [3.734579, -1.235035, 12.623729], [8.296627, 4.769367, 12.455789], [4.512381, 6.037226, 10.7893], [6.479199, 4.549876, 10.767908], [3.518694, 0.532772, 10.801041], [5.476562, -0.942705, 10.767578], [5.014613, 2.543669, 10.682749], [3.751836, -1.181779, 9.015358], [8.217273, 4.768376, 9.014765], [5.257726, 0.786678, 9.016323], [4.737731, 4.303949, 9.01465], [1.79529, 0.320288, 9.014649], [5.471461, -0.94462, 7.249754], [7.490318, -2.429461, 7.351705], [4.519661, 6.0372, 7.244302], [6.477276, 4.550814, 7.260308], [3.520762, 0.536585, 7.232649], [4.698765, 4.211909, 5.577647], [1.706787, 0.376138, 5.549374], [3.739076, -1.205819, 5.394373], [8.290934, 4.742265, 5.577263], [5.30493, 0.858831, 5.546234]]}}], "run_times": ["r²SCAN equation of state in the DFT code (1 atoms): 20 s on 16 vCPUs (Intel Xeon).", "vibrations with the learned potential PET-OMat (108 atoms): 93 s on 16 vCPUs (AMD EPYC).", "search for sites, and vibrations, with the learned potential PET-OMat, 4 runs (88 to 108 atoms): 152 to 290 s each on 16 vCPUs (AMD EPYC).", "r²SCAN relaxation, 2 runs (108 atoms): 507 to 1,787 s each on 16 vCPUs (AMD EPYC, Intel Xeon).", "search for the boundary's structure with the learned potential PET-OMat, 3 runs (88 to 100 atoms): 51 to 63 s each on 16 vCPUs (AMD EPYC).", "r²SCAN relaxation, 9 runs (88 to 100 atoms): 666 to 3,767 s each on 60 vCPUs (AMD EPYC, Intel Xeon)."]}